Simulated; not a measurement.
{"series": "XPS shifts: added H atoms in amorphous In–Ga–Zn oxide (In:Ga:Zn = 3:1:1)", "what_changes": "the site", "about": "These values are gathered from the members' own records, and the series may have further members that aren't given here. A pair of members is compared in the methods that have both. The methods disagree on it if two put it in opposite orders, each by more than any stated margin, and it's otherwise too close to tell if one is within that margin. Signs are counted likewise. A percentage is null where the mean size is within the margin. Agreement between methods doesn't show that they're right.", "quantities": [{"quantity": "the change from the perfect film in the mean initial-state shift of the O within 4 Å of the defect at charge −1, in eV", "methods_and_checks": ["Plane-wave PAW DFT in VASP 6.6.1, with the potentials In_d, Ga_d_GW, Zn, O and H, at 450 eV, in a periodic amorphous cell of about 72 metal atoms, made self-consistent at the one k-point (¼, ¼, ¼). Each run begins with a rough one in PBEsol, which in a charged cell gives a BRMIX warning, as it starts from neutral atoms. Every run is a single point at a structure that r²SCAN relaxed in our DFT code, in a cell that a learned potential had quenched. A defect's structure is a minimum from a search about one site. It needn't be the lowest there, nor its charge the stable one. The cell has one defect for about 100 O, and a uniform background cancels any charge. Its O are matched to the perfect film's by the least movement, which also names any vacant site, and a distance from the defect is from the nearest of that site and its H. r²SCAN and LAK are meta-GGAs, and HSE06 is a screened hybrid. A shift is a core electron's binding energy, as XPS sees it, less its element's mean in the perfect cell. An initial-state shift has no hole, and is that of the depth of r²SCAN's 1s level, for the metals too. A shift with the hole comes from the cost in total energy of taking an electron from one atom's O 1s, In 3d, Ga 2p or Zn 2p shell and out of the cell, while the valence electrons relax, without spin, and the atoms and the other core electrons are held. That cost less the 1s level's depth is set against its mean over eight O, or two atoms of that metal, drawn at random from the perfect cell, and the difference is added to the initial-state shift. A defect's cell is aligned with the perfect one on the levels of the half of the atoms that lie furthest from the defect. The atoms described are any hydroxyl's O, the nearest metal to any H on metal and, where electrons are trapped, the nearby metal or pair of metals whose spheres gain most s electrons in r²SCAN. Beside an H, those must also match the metals that hold the electrons in our DFT code. If that leaves no O or no metal, the most changed one is added, which is that within 4 Å whose 1s level the defect moves most, up or down. In, Ga and Zn count as bonded to O within 2.65, 2.35 and 2.5 Å, and to H within 2.45, 2.2 and 2.25, and H to O within 1.3. An initial-state shift can have the wrong sign beside a defect: in our first 450 or so defects, r²SCAN's hole added 0.4 to 1.0 eV at a hydroxyl, and took 0.3 to 1.0 eV from a metal with trapped electrons, 0.2 ± 0.1 from a hydride's metal and 0.1 ± 0.2 from an O beside a vacancy. Beside a charged defect that was alone, with no free carriers, the shifts would be roughly 0.2 eV higher for each positive charge and lower for each negative one, which can be 100% of them, and that isn't added. The few drawn atoms leave the zero of the shifts with a hole unsure by about 0.04 eV, or 8% of a shift of 0.5 eV. In five defects' cells, a cutoff of 600 eV or four k-points moved r²SCAN's shifts by at most 0.01 eV, or 2% of their mean size. Between gases, such shifts were within about 5% of those of PySCF with all electrons, though each metal had only two or three gases. No larger cell was tried, and no second code has repeated a film. Against hydroxyls' measured O 1s shifts in eight crystalline hydroxides and oxyhydroxides, r²SCAN's were 14% (0.16 eV) off on average, mostly too small, which passes our bar of 25%. LAK's and HSE06's were 12% off. In amorphous InGaZnO₄, ZnGa₂O₄ and ZnAl₂O₄, seven separations of O 1s from a metal's line, less the same in that metal's own oxide, were 92% (0.23 eV) off in r²SCAN, which misses that bar, though the sources themselves scatter by 0.1 to 0.3 eV. The shifts of metal–metal bonds in GaSe and InSe had the right sign and were 33% too small, but are too few for a test. No shift at a vacancy or a hydride was checked."], "members": [{"member": "cell 1, site 112", "note": "Its form leaves a lasting rearrangement of the film. Its form is of a sort that usually isn't the lowest at this charge.", "r²SCAN": -0.04}, {"member": "cell 1, site 124", "note": "Its form leaves a lasting rearrangement of the film. Its form is of a sort that usually isn't the lowest at this charge.", "r²SCAN": -0.15}, {"member": "cell 1, site 127", "note": "Its form leaves a lasting rearrangement of the film. Its form is of a sort that usually isn't the lowest at this charge.", "r²SCAN": -0.06}, {"member": "cell 1, site 95", "note": "Its form leaves a lasting rearrangement of the film. Its form is of a sort that usually isn't the lowest at this charge.", "r²SCAN": -0.14}, {"member": "cell 2, site 106", "note": "Its form leaves a lasting rearrangement of the film. Its form is of a sort that usually isn't the lowest at this charge.", "r²SCAN": -0.1}, {"member": "cell 2, site 159", "note": "Its form leaves a lasting rearrangement of the film. Its form is of a sort that usually isn't the lowest at this charge.", "r²SCAN": -0.03}, {"member": "cell 2, site 160", "note": "Its form leaves a lasting rearrangement of the film. Its form is of a sort that usually isn't the lowest at this charge.", "r²SCAN": -0.03}, {"member": "cell 2, site 72", "note": "Its form is of a sort that usually isn't the lowest at this charge.", "r²SCAN": -0.06}, {"member": "cell 3, site 118", "note": "Its form is of a sort that usually isn't the lowest at this charge.", "r²SCAN": -0.22}, {"member": "cell 3, site 136", "note": "Its form leaves a lasting rearrangement of the film. Its form is of a sort that usually isn't the lowest at this charge.", "r²SCAN": -0.11}, {"member": "cell 3, site 154", "note": "Its form leaves a lasting rearrangement of the film. Its form is of a sort that usually isn't the lowest at this charge.", "r²SCAN": -0.18}, {"member": "cell 3, site 71", "note": "Its form is of a sort that usually isn't the lowest at this charge.", "r²SCAN": -0.16}, {"member": "cell 4, site 114", "note": "Its form is of a sort that usually isn't the lowest at this charge.", "r²SCAN": -0.09}, {"member": "cell 4, site 144", "note": "Its form is of a sort that usually isn't the lowest at this charge.", "r²SCAN": -0.2}, {"member": "cell 4, site 160", "note": "Its form is of a sort that usually isn't the lowest at this charge.", "r²SCAN": -0.27}, {"member": "cell 4, site 93", "note": "Its form is of a sort that usually isn't the lowest at this charge.", "r²SCAN": -0.21}, {"member": "cell 5, site 107", "note": "Its form leaves a lasting rearrangement of the film. Its form is of a sort that usually isn't the lowest at this charge.", "r²SCAN": -0.13}, {"member": "cell 5, site 117", "note": "Its form is of a sort that usually isn't the lowest at this charge.", "r²SCAN": -0.08}, {"member": "cell 5, site 126", "note": "Its form is of a sort that usually isn't the lowest at this charge.", "r²SCAN": -0.06}, {"member": "cell 5, site 99", "note": "Its form is of a sort that usually isn't the lowest at this charge.", "r²SCAN": -0.2}, {"member": "cell 6, site 152", "note": "Its form is of a sort that usually isn't the lowest at this charge.", "r²SCAN": -0.15}, {"member": "cell 6, site 158", "note": "Its form is of a sort that usually isn't the lowest at this charge.", "r²SCAN": -0.15}, {"member": "cell 6, site 71", "note": "Its form leaves a lasting rearrangement of the film. Its form is of a sort that usually isn't the lowest at this charge.", "r²SCAN": -0.02}, {"member": "cell 6, site 84", "note": "Its form is of a sort that usually isn't the lowest at this charge.", "r²SCAN": 0.01}, {"member": "cell 7, site 113", "note": "Its form is of a sort that usually isn't the lowest at this charge.", "r²SCAN": -0.13}, {"member": "cell 7, site 115", "note": "Its form lies over another that a wider search found at its site. Its form is of a sort that usually isn't the lowest at this charge."}, {"member": "cell 7, site 124", "note": "Its form is of a sort that usually isn't the lowest at this charge.", "r²SCAN": -0.05}, {"member": "cell 7, site 151", "note": "Its form is of a sort that usually isn't the lowest at this charge.", "r²SCAN": -0.12}, {"member": "cell 8, site 108", "note": "Its form is of a sort that usually isn't the lowest at this charge.", "r²SCAN": -0.12}, {"member": "cell 8, site 110", "note": "Its form is of a sort that usually isn't the lowest at this charge.", "r²SCAN": -0.07}, {"member": "cell 8, site 123", "note": "Its form is of a sort that usually isn't the lowest at this charge.", "r²SCAN": -0.15}, {"member": "cell 8, site 148", "note": "Its form leaves a lasting rearrangement of the film. Its form is of a sort that usually isn't the lowest at this charge. Its form relaxes to another structure in HSE06.", "r²SCAN": 0.0}]}, {"quantity": "the change from the perfect film in the number of the cell's O with an initial-state shift of over +0.8 eV at charge −1", "methods_and_checks": ["Plane-wave PAW DFT in VASP 6.6.1, with the potentials In_d, Ga_d_GW, Zn, O and H, at 450 eV, in a periodic amorphous cell of about 72 metal atoms, made self-consistent at the one k-point (¼, ¼, ¼). Each run begins with a rough one in PBEsol, which in a charged cell gives a BRMIX warning, as it starts from neutral atoms. Every run is a single point at a structure that r²SCAN relaxed in our DFT code, in a cell that a learned potential had quenched. A defect's structure is a minimum from a search about one site. It needn't be the lowest there, nor its charge the stable one. The cell has one defect for about 100 O, and a uniform background cancels any charge. Its O are matched to the perfect film's by the least movement, which also names any vacant site, and a distance from the defect is from the nearest of that site and its H. r²SCAN and LAK are meta-GGAs, and HSE06 is a screened hybrid. A shift is a core electron's binding energy, as XPS sees it, less its element's mean in the perfect cell. An initial-state shift has no hole, and is that of the depth of r²SCAN's 1s level, for the metals too. A shift with the hole comes from the cost in total energy of taking an electron from one atom's O 1s, In 3d, Ga 2p or Zn 2p shell and out of the cell, while the valence electrons relax, without spin, and the atoms and the other core electrons are held. That cost less the 1s level's depth is set against its mean over eight O, or two atoms of that metal, drawn at random from the perfect cell, and the difference is added to the initial-state shift. A defect's cell is aligned with the perfect one on the levels of the half of the atoms that lie furthest from the defect. The atoms described are any hydroxyl's O, the nearest metal to any H on metal and, where electrons are trapped, the nearby metal or pair of metals whose spheres gain most s electrons in r²SCAN. Beside an H, those must also match the metals that hold the electrons in our DFT code. If that leaves no O or no metal, the most changed one is added, which is that within 4 Å whose 1s level the defect moves most, up or down. In, Ga and Zn count as bonded to O within 2.65, 2.35 and 2.5 Å, and to H within 2.45, 2.2 and 2.25, and H to O within 1.3. An initial-state shift can have the wrong sign beside a defect: in our first 450 or so defects, r²SCAN's hole added 0.4 to 1.0 eV at a hydroxyl, and took 0.3 to 1.0 eV from a metal with trapped electrons, 0.2 ± 0.1 from a hydride's metal and 0.1 ± 0.2 from an O beside a vacancy. Beside a charged defect that was alone, with no free carriers, the shifts would be roughly 0.2 eV higher for each positive charge and lower for each negative one, which can be 100% of them, and that isn't added. The few drawn atoms leave the zero of the shifts with a hole unsure by about 0.04 eV, or 8% of a shift of 0.5 eV. In five defects' cells, a cutoff of 600 eV or four k-points moved r²SCAN's shifts by at most 0.01 eV, or 2% of their mean size. Between gases, such shifts were within about 5% of those of PySCF with all electrons, though each metal had only two or three gases. No larger cell was tried, and no second code has repeated a film. Against hydroxyls' measured O 1s shifts in eight crystalline hydroxides and oxyhydroxides, r²SCAN's were 14% (0.16 eV) off on average, mostly too small, which passes our bar of 25%. LAK's and HSE06's were 12% off. In amorphous InGaZnO₄, ZnGa₂O₄ and ZnAl₂O₄, seven separations of O 1s from a metal's line, less the same in that metal's own oxide, were 92% (0.23 eV) off in r²SCAN, which misses that bar, though the sources themselves scatter by 0.1 to 0.3 eV. The shifts of metal–metal bonds in GaSe and InSe had the right sign and were 33% too small, but are too few for a test. No shift at a vacancy or a hydride was checked."], "members": [{"member": "cell 1, site 112", "note": "Its form leaves a lasting rearrangement of the film. Its form is of a sort that usually isn't the lowest at this charge.", "r²SCAN": -1.0}, {"member": "cell 1, site 124", "note": "Its form leaves a lasting rearrangement of the film. Its form is of a sort that usually isn't the lowest at this charge.", "r²SCAN": -1.0}, {"member": "cell 1, site 127", "note": "Its form leaves a lasting rearrangement of the film. Its form is of a sort that usually isn't the lowest at this charge.", "r²SCAN": -2.0}, {"member": "cell 1, site 95", "note": "Its form leaves a lasting rearrangement of the film. Its form is of a sort that usually isn't the lowest at this charge.", "r²SCAN": -1.0}, {"member": "cell 2, site 106", "note": "Its form leaves a lasting rearrangement of the film. Its form is of a sort that usually isn't the lowest at this charge.", "r²SCAN": 1.0}, {"member": "cell 2, site 159", "note": "Its form leaves a lasting rearrangement of the film. Its form is of a sort that usually isn't the lowest at this charge.", "r²SCAN": 1.0}, {"member": "cell 2, site 160", "note": "Its form leaves a lasting rearrangement of the film. Its form is of a sort that usually isn't the lowest at this charge.", "r²SCAN": 0.0}, {"member": "cell 2, site 72", "note": "Its form is of a sort that usually isn't the lowest at this charge.", "r²SCAN": 0.0}, {"member": "cell 3, site 118", "note": "Its form is of a sort that usually isn't the lowest at this charge.", "r²SCAN": -1.0}, {"member": "cell 3, site 136", "note": "Its form leaves a lasting rearrangement of the film. Its form is of a sort that usually isn't the lowest at this charge.", "r²SCAN": -1.0}, {"member": "cell 3, site 154", "note": "Its form leaves a lasting rearrangement of the film. Its form is of a sort that usually isn't the lowest at this charge.", "r²SCAN": -1.0}, {"member": "cell 3, site 71", "note": "Its form is of a sort that usually isn't the lowest at this charge.", "r²SCAN": 0.0}, {"member": "cell 4, site 114", "note": "Its form is of a sort that usually isn't the lowest at this charge.", "r²SCAN": -1.0}, {"member": "cell 4, site 144", "note": "Its form is of a sort that usually isn't the lowest at this charge.", "r²SCAN": -1.0}, {"member": "cell 4, site 160", "note": "Its form is of a sort that usually isn't the lowest at this charge.", "r²SCAN": -1.0}, {"member": "cell 4, site 93", "note": "Its form is of a sort that usually isn't the lowest at this charge.", "r²SCAN": -1.0}, {"member": "cell 5, site 107", "note": "Its form leaves a lasting rearrangement of the film. Its form is of a sort that usually isn't the lowest at this charge.", "r²SCAN": 0.0}, {"member": "cell 5, site 117", "note": "Its form is of a sort that usually isn't the lowest at this charge.", "r²SCAN": 0.0}, {"member": "cell 5, site 126", "note": "Its form is of a sort that usually isn't the lowest at this charge.", "r²SCAN": 0.0}, {"member": "cell 5, site 99", "note": "Its form is of a sort that usually isn't the lowest at this charge.", "r²SCAN": 0.0}, {"member": "cell 6, site 152", "note": "Its form is of a sort that usually isn't the lowest at this charge.", "r²SCAN": 0.0}, {"member": "cell 6, site 158", "note": "Its form is of a sort that usually isn't the lowest at this charge.", "r²SCAN": 0.0}, {"member": "cell 6, site 71", "note": "Its form leaves a lasting rearrangement of the film. Its form is of a sort that usually isn't the lowest at this charge.", "r²SCAN": 0.0}, {"member": "cell 6, site 84", "note": "Its form is of a sort that usually isn't the lowest at this charge.", "r²SCAN": 0.0}, {"member": "cell 7, site 113", "note": "Its form is of a sort that usually isn't the lowest at this charge.", "r²SCAN": 0.0}, {"member": "cell 7, site 115", "note": "Its form lies over another that a wider search found at its site. Its form is of a sort that usually isn't the lowest at this charge.", "r²SCAN": 0.0}, {"member": "cell 7, site 124", "note": "Its form is of a sort that usually isn't the lowest at this charge.", "r²SCAN": 0.0}, {"member": "cell 7, site 151", "note": "Its form is of a sort that usually isn't the lowest at this charge.", "r²SCAN": 0.0}, {"member": "cell 8, site 108", "note": "Its form is of a sort that usually isn't the lowest at this charge.", "r²SCAN": 0.0}, {"member": "cell 8, site 110", "note": "Its form is of a sort that usually isn't the lowest at this charge.", "r²SCAN": -1.0}, {"member": "cell 8, site 123", "note": "Its form is of a sort that usually isn't the lowest at this charge.", "r²SCAN": -1.0}, {"member": "cell 8, site 148", "note": "Its form leaves a lasting rearrangement of the film. Its form is of a sort that usually isn't the lowest at this charge. Its form relaxes to another structure in HSE06.", "r²SCAN": -1.0}]}, {"quantity": "the change from the perfect film in the mean initial-state shift of the O other than a hydroxyl's within 4 Å of the defect at charge −1 (with two electrons trapped on metals), in eV", "methods_and_checks": ["Plane-wave PAW DFT in VASP 6.6.1, with the potentials In_d, Ga_d_GW, Zn, O and H, at 450 eV, in a periodic amorphous cell of about 72 metal atoms, made self-consistent at the one k-point (¼, ¼, ¼). Each run begins with a rough one in PBEsol, which in a charged cell gives a BRMIX warning, as it starts from neutral atoms. Every run is a single point at a structure that r²SCAN relaxed in our DFT code, in a cell that a learned potential had quenched. A defect's structure is a minimum from a search about one site. It needn't be the lowest there, nor its charge the stable one. The cell has one defect for about 100 O, and a uniform background cancels any charge. Its O are matched to the perfect film's by the least movement, which also names any vacant site, and a distance from the defect is from the nearest of that site and its H. r²SCAN and LAK are meta-GGAs, and HSE06 is a screened hybrid. A shift is a core electron's binding energy, as XPS sees it, less its element's mean in the perfect cell. An initial-state shift has no hole, and is that of the depth of r²SCAN's 1s level, for the metals too. A shift with the hole comes from the cost in total energy of taking an electron from one atom's O 1s, In 3d, Ga 2p or Zn 2p shell and out of the cell, while the valence electrons relax, without spin, and the atoms and the other core electrons are held. That cost less the 1s level's depth is set against its mean over eight O, or two atoms of that metal, drawn at random from the perfect cell, and the difference is added to the initial-state shift. A defect's cell is aligned with the perfect one on the levels of the half of the atoms that lie furthest from the defect. The atoms described are any hydroxyl's O, the nearest metal to any H on metal and, where electrons are trapped, the nearby metal or pair of metals whose spheres gain most s electrons in r²SCAN. Beside an H, those must also match the metals that hold the electrons in our DFT code. If that leaves no O or no metal, the most changed one is added, which is that within 4 Å whose 1s level the defect moves most, up or down. In, Ga and Zn count as bonded to O within 2.65, 2.35 and 2.5 Å, and to H within 2.45, 2.2 and 2.25, and H to O within 1.3. An initial-state shift can have the wrong sign beside a defect: in our first 450 or so defects, r²SCAN's hole added 0.4 to 1.0 eV at a hydroxyl, and took 0.3 to 1.0 eV from a metal with trapped electrons, 0.2 ± 0.1 from a hydride's metal and 0.1 ± 0.2 from an O beside a vacancy. Beside a charged defect that was alone, with no free carriers, the shifts would be roughly 0.2 eV higher for each positive charge and lower for each negative one, which can be 100% of them, and that isn't added. The few drawn atoms leave the zero of the shifts with a hole unsure by about 0.04 eV, or 8% of a shift of 0.5 eV. In five defects' cells, a cutoff of 600 eV or four k-points moved r²SCAN's shifts by at most 0.01 eV, or 2% of their mean size. Between gases, such shifts were within about 5% of those of PySCF with all electrons, though each metal had only two or three gases. No larger cell was tried, and no second code has repeated a film. Against hydroxyls' measured O 1s shifts in eight crystalline hydroxides and oxyhydroxides, r²SCAN's were 14% (0.16 eV) off on average, mostly too small, which passes our bar of 25%. LAK's and HSE06's were 12% off. In amorphous InGaZnO₄, ZnGa₂O₄ and ZnAl₂O₄, seven separations of O 1s from a metal's line, less the same in that metal's own oxide, were 92% (0.23 eV) off in r²SCAN, which misses that bar, though the sources themselves scatter by 0.1 to 0.3 eV. The shifts of metal–metal bonds in GaSe and InSe had the right sign and were 33% too small, but are too few for a test. No shift at a vacancy or a hydride was checked."], "members": [{"member": "cell 1, site 112", "note": "Its form is of a sort that in HSE06 is almost never as stable as charge +1, except in Ga-rich films with no In.", "r²SCAN": -0.07}, {"member": "cell 1, site 124", "note": "Its form is shallow in r²SCAN, and may ionise in a larger cell. Its form leaves a lasting rearrangement of the film. Its form is of a sort that in HSE06 is almost never as stable as charge +1, except in Ga-rich films with no In.", "r²SCAN": -0.07}, {"member": "cell 1, site 127", "note": "Its form leaves a lasting rearrangement of the film. Its form lies over another that a wider search found at its site. Its form is of a sort that in HSE06 is almost never as stable as charge +1, except in Ga-rich films with no In.", "r²SCAN": 0.07}, {"member": "cell 1, site 95", "note": "Its form is shallow in r²SCAN, and may ionise in a larger cell. Its form leaves a lasting rearrangement of the film. Its form is of a sort that in HSE06 is almost never as stable as charge +1, except in Ga-rich films with no In.", "r²SCAN": 0.01}, {"member": "cell 2, site 106", "note": "Its form leaves a lasting rearrangement of the film. Its form is of a sort that in HSE06 is almost never as stable as charge +1, except in Ga-rich films with no In.", "r²SCAN": -0.09}, {"member": "cell 2, site 159", "note": "Its form is shallow in r²SCAN, and may ionise in a larger cell. Its form is of a sort that in HSE06 is almost never as stable as charge +1, except in Ga-rich films with no In.", "r²SCAN": -0.08}, {"member": "cell 2, site 160", "note": "Its form is shallow in r²SCAN, and may ionise in a larger cell. Its form is of a sort that in HSE06 is almost never as stable as charge +1, except in Ga-rich films with no In.", "r²SCAN": -0.01}, {"member": "cell 2, site 72", "note": "Its form is of a sort that in HSE06 is almost never as stable as charge +1, except in Ga-rich films with no In.", "r²SCAN": 0.05}, {"member": "cell 3, site 118", "note": "Its form is shallow in r²SCAN, and may ionise in a larger cell. Its form is of a sort that in HSE06 is almost never as stable as charge +1, except in Ga-rich films with no In.", "r²SCAN": -0.11}, {"member": "cell 3, site 136", "note": "Its form is shallow in r²SCAN, and may ionise in a larger cell. Its form leaves a lasting rearrangement of the film. Its form lies over another that a wider search found at its site. Its form is of a sort that in HSE06 is almost never as stable as charge +1, except in Ga-rich films with no In.", "r²SCAN": 0.04}, {"member": "cell 3, site 154", "note": "Its form is of a sort that in HSE06 is almost never as stable as charge +1, except in Ga-rich films with no In."}, {"member": "cell 3, site 71", "note": "Its form is shallow in r²SCAN, and may ionise in a larger cell. Its form leaves a lasting rearrangement of the film. Its form is of a sort that in HSE06 is almost never as stable as charge +1, except in Ga-rich films with no In.", "r²SCAN": 0.08}, {"member": "cell 4, site 114", "note": "Its form leaves a lasting rearrangement of the film. Its form is of a sort that in HSE06 is almost never as stable as charge +1, except in Ga-rich films with no In.", "r²SCAN": -0.06}, {"member": "cell 4, site 144", "note": "Its form is shallow in r²SCAN, and may ionise in a larger cell. Its form lies over another that a wider search found at its site. Its form is of a sort that in HSE06 is almost never as stable as charge +1, except in Ga-rich films with no In.", "r²SCAN": -0.07}, {"member": "cell 4, site 160", "note": "Its form is shallow in r²SCAN, and may ionise in a larger cell. Its form leaves a lasting rearrangement of the film. Its form lies over another that a wider search found at its site. Its form is of a sort that in HSE06 is almost never as stable as charge +1, except in Ga-rich films with no In.", "r²SCAN": -0.18}, {"member": "cell 4, site 93", "note": "Its form is shallow in r²SCAN, and may ionise in a larger cell. Its form leaves a lasting rearrangement of the film. Its form is of a sort that in HSE06 is almost never as stable as charge +1, except in Ga-rich films with no In.", "r²SCAN": -0.18}, {"member": "cell 5, site 107", "note": "Its form is of a sort that in HSE06 is almost never as stable as charge +1, except in Ga-rich films with no In.", "r²SCAN": -0.21}, {"member": "cell 5, site 117", "note": "Its form is shallow in r²SCAN, and may ionise in a larger cell. Its form lies over another that a wider search found at its site. Its form is of a sort that in HSE06 is almost never as stable as charge +1, except in Ga-rich films with no In. Its form relaxes to another structure in HSE06.", "r²SCAN": -0.05}, {"member": "cell 5, site 126", "note": "Its form is shallow in r²SCAN, and may ionise in a larger cell. Its form leaves a lasting rearrangement of the film. Its form is of a sort that in HSE06 is almost never as stable as charge +1, except in Ga-rich films with no In.", "r²SCAN": -0.07}, {"member": "cell 5, site 99", "note": "Its form leaves a lasting rearrangement of the film. Its form is of a sort that in HSE06 is almost never as stable as charge +1, except in Ga-rich films with no In.", "r²SCAN": 0.03}, {"member": "cell 6, site 152", "note": "Its form leaves a lasting rearrangement of the film. Its form lies over another that a wider search found at its site. Its form is of a sort that in HSE06 is almost never as stable as charge +1, except in Ga-rich films with no In.", "r²SCAN": -0.03}, {"member": "cell 6, site 158", "note": "Its form is shallow in r²SCAN, and may ionise in a larger cell. Its form lies over another that a wider search found at its site. Its form is of a sort that in HSE06 is almost never as stable as charge +1, except in Ga-rich films with no In.", "r²SCAN": -0.02}, {"member": "cell 6, site 158, from a search of the whole cell", "note": "Its form leaves a lasting rearrangement of the film. Its form is of a sort that in HSE06 is almost never as stable as charge +1, except in Ga-rich films with no In.", "r²SCAN": -0.05}, {"member": "cell 6, site 71", "note": "Its form leaves a lasting rearrangement of the film. Its form lies over another that a wider search found at its site. Its form is of a sort that in HSE06 is almost never as stable as charge +1, except in Ga-rich films with no In.", "r²SCAN": -0.02}, {"member": "cell 6, site 84", "note": "Its form is shallow in r²SCAN, and may ionise in a larger cell. Its form leaves a lasting rearrangement of the film. Its form is of a sort that in HSE06 is almost never as stable as charge +1, except in Ga-rich films with no In.", "r²SCAN": 0.04}, {"member": "cell 7, site 113", "note": "Its form is of a sort that in HSE06 is almost never as stable as charge +1, except in Ga-rich films with no In."}, {"member": "cell 7, site 115", "note": "Its form is shallow in r²SCAN, and may ionise in a larger cell. Its form lies over another that a wider search found at its site. Its form is of a sort that in HSE06 is almost never as stable as charge +1, except in Ga-rich films with no In.", "r²SCAN": -0.09}, {"member": "cell 7, site 124", "note": "Its form is shallow in r²SCAN, and may ionise in a larger cell. Its form is of a sort that in HSE06 is almost never as stable as charge +1, except in Ga-rich films with no In.", "r²SCAN": -0.1}, {"member": "cell 7, site 151", "note": "Its form is shallow in r²SCAN, and may ionise in a larger cell. Its form leaves a lasting rearrangement of the film. Its form is of a sort that in HSE06 is almost never as stable as charge +1, except in Ga-rich films with no In.", "r²SCAN": -0.18}, {"member": "cell 8, site 108", "note": "Its form is shallow in r²SCAN, and may ionise in a larger cell. Its form is of a sort that in HSE06 is almost never as stable as charge +1, except in Ga-rich films with no In.", "r²SCAN": -0.07}, {"member": "cell 8, site 110", "note": "Its form is shallow in r²SCAN, and may ionise in a larger cell. Its form leaves a lasting rearrangement of the film. Its form is of a sort that in HSE06 is almost never as stable as charge +1, except in Ga-rich films with no In.", "r²SCAN": 0.04}, {"member": "cell 8, site 123", "note": "Its form leaves a lasting rearrangement of the film. Its form is of a sort that in HSE06 is almost never as stable as charge +1, except in Ga-rich films with no In.", "r²SCAN": -0.16}, {"member": "cell 8, site 148", "note": "Its form is of a sort that in HSE06 is almost never as stable as charge +1, except in Ga-rich films with no In.", "r²SCAN": 0.29}]}, {"quantity": "the change from the perfect film in the number of the cell's O other than a hydroxyl's with an initial-state shift of over +0.8 eV at charge −1 (with two electrons trapped on metals)", "methods_and_checks": ["Plane-wave PAW DFT in VASP 6.6.1, with the potentials In_d, Ga_d_GW, Zn, O and H, at 450 eV, in a periodic amorphous cell of about 72 metal atoms, made self-consistent at the one k-point (¼, ¼, ¼). Each run begins with a rough one in PBEsol, which in a charged cell gives a BRMIX warning, as it starts from neutral atoms. Every run is a single point at a structure that r²SCAN relaxed in our DFT code, in a cell that a learned potential had quenched. A defect's structure is a minimum from a search about one site. It needn't be the lowest there, nor its charge the stable one. The cell has one defect for about 100 O, and a uniform background cancels any charge. Its O are matched to the perfect film's by the least movement, which also names any vacant site, and a distance from the defect is from the nearest of that site and its H. r²SCAN and LAK are meta-GGAs, and HSE06 is a screened hybrid. A shift is a core electron's binding energy, as XPS sees it, less its element's mean in the perfect cell. An initial-state shift has no hole, and is that of the depth of r²SCAN's 1s level, for the metals too. A shift with the hole comes from the cost in total energy of taking an electron from one atom's O 1s, In 3d, Ga 2p or Zn 2p shell and out of the cell, while the valence electrons relax, without spin, and the atoms and the other core electrons are held. That cost less the 1s level's depth is set against its mean over eight O, or two atoms of that metal, drawn at random from the perfect cell, and the difference is added to the initial-state shift. A defect's cell is aligned with the perfect one on the levels of the half of the atoms that lie furthest from the defect. The atoms described are any hydroxyl's O, the nearest metal to any H on metal and, where electrons are trapped, the nearby metal or pair of metals whose spheres gain most s electrons in r²SCAN. Beside an H, those must also match the metals that hold the electrons in our DFT code. If that leaves no O or no metal, the most changed one is added, which is that within 4 Å whose 1s level the defect moves most, up or down. In, Ga and Zn count as bonded to O within 2.65, 2.35 and 2.5 Å, and to H within 2.45, 2.2 and 2.25, and H to O within 1.3. An initial-state shift can have the wrong sign beside a defect: in our first 450 or so defects, r²SCAN's hole added 0.4 to 1.0 eV at a hydroxyl, and took 0.3 to 1.0 eV from a metal with trapped electrons, 0.2 ± 0.1 from a hydride's metal and 0.1 ± 0.2 from an O beside a vacancy. Beside a charged defect that was alone, with no free carriers, the shifts would be roughly 0.2 eV higher for each positive charge and lower for each negative one, which can be 100% of them, and that isn't added. The few drawn atoms leave the zero of the shifts with a hole unsure by about 0.04 eV, or 8% of a shift of 0.5 eV. In five defects' cells, a cutoff of 600 eV or four k-points moved r²SCAN's shifts by at most 0.01 eV, or 2% of their mean size. Between gases, such shifts were within about 5% of those of PySCF with all electrons, though each metal had only two or three gases. No larger cell was tried, and no second code has repeated a film. Against hydroxyls' measured O 1s shifts in eight crystalline hydroxides and oxyhydroxides, r²SCAN's were 14% (0.16 eV) off on average, mostly too small, which passes our bar of 25%. LAK's and HSE06's were 12% off. In amorphous InGaZnO₄, ZnGa₂O₄ and ZnAl₂O₄, seven separations of O 1s from a metal's line, less the same in that metal's own oxide, were 92% (0.23 eV) off in r²SCAN, which misses that bar, though the sources themselves scatter by 0.1 to 0.3 eV. The shifts of metal–metal bonds in GaSe and InSe had the right sign and were 33% too small, but are too few for a test. No shift at a vacancy or a hydride was checked."], "members": [{"member": "cell 1, site 112", "note": "Its form is of a sort that in HSE06 is almost never as stable as charge +1, except in Ga-rich films with no In.", "r²SCAN": -1.0}, {"member": "cell 1, site 124", "note": "Its form is shallow in r²SCAN, and may ionise in a larger cell. Its form leaves a lasting rearrangement of the film. Its form is of a sort that in HSE06 is almost never as stable as charge +1, except in Ga-rich films with no In.", "r²SCAN": -2.0}, {"member": "cell 1, site 127", "note": "Its form leaves a lasting rearrangement of the film. Its form lies over another that a wider search found at its site. Its form is of a sort that in HSE06 is almost never as stable as charge +1, except in Ga-rich films with no In.", "r²SCAN": -2.0}, {"member": "cell 1, site 95", "note": "Its form is shallow in r²SCAN, and may ionise in a larger cell. Its form leaves a lasting rearrangement of the film. Its form is of a sort that in HSE06 is almost never as stable as charge +1, except in Ga-rich films with no In.", "r²SCAN": -2.0}, {"member": "cell 2, site 106", "note": "Its form leaves a lasting rearrangement of the film. Its form is of a sort that in HSE06 is almost never as stable as charge +1, except in Ga-rich films with no In.", "r²SCAN": 0.0}, {"member": "cell 2, site 159", "note": "Its form is shallow in r²SCAN, and may ionise in a larger cell. Its form is of a sort that in HSE06 is almost never as stable as charge +1, except in Ga-rich films with no In.", "r²SCAN": 0.0}, {"member": "cell 2, site 160", "note": "Its form is shallow in r²SCAN, and may ionise in a larger cell. Its form is of a sort that in HSE06 is almost never as stable as charge +1, except in Ga-rich films with no In.", "r²SCAN": 0.0}, {"member": "cell 2, site 72", "note": "Its form is of a sort that in HSE06 is almost never as stable as charge +1, except in Ga-rich films with no In.", "r²SCAN": -1.0}, {"member": "cell 3, site 118", "note": "Its form is shallow in r²SCAN, and may ionise in a larger cell. Its form is of a sort that in HSE06 is almost never as stable as charge +1, except in Ga-rich films with no In.", "r²SCAN": 0.0}, {"member": "cell 3, site 136", "note": "Its form is shallow in r²SCAN, and may ionise in a larger cell. Its form leaves a lasting rearrangement of the film. Its form lies over another that a wider search found at its site. Its form is of a sort that in HSE06 is almost never as stable as charge +1, except in Ga-rich films with no In.", "r²SCAN": -3.0}, {"member": "cell 3, site 154", "note": "Its form is of a sort that in HSE06 is almost never as stable as charge +1, except in Ga-rich films with no In.", "r²SCAN": -2.0}, {"member": "cell 3, site 71", "note": "Its form is shallow in r²SCAN, and may ionise in a larger cell. Its form leaves a lasting rearrangement of the film. Its form is of a sort that in HSE06 is almost never as stable as charge +1, except in Ga-rich films with no In.", "r²SCAN": -1.0}, {"member": "cell 4, site 114", "note": "Its form leaves a lasting rearrangement of the film. Its form is of a sort that in HSE06 is almost never as stable as charge +1, except in Ga-rich films with no In.", "r²SCAN": 0.0}, {"member": "cell 4, site 144", "note": "Its form is shallow in r²SCAN, and may ionise in a larger cell. Its form lies over another that a wider search found at its site. Its form is of a sort that in HSE06 is almost never as stable as charge +1, except in Ga-rich films with no In.", "r²SCAN": -1.0}, {"member": "cell 4, site 160", "note": "Its form is shallow in r²SCAN, and may ionise in a larger cell. Its form leaves a lasting rearrangement of the film. Its form lies over another that a wider search found at its site. Its form is of a sort that in HSE06 is almost never as stable as charge +1, except in Ga-rich films with no In.", "r²SCAN": -1.0}, {"member": "cell 4, site 93", "note": "Its form is shallow in r²SCAN, and may ionise in a larger cell. Its form leaves a lasting rearrangement of the film. Its form is of a sort that in HSE06 is almost never as stable as charge +1, except in Ga-rich films with no In.", "r²SCAN": 0.0}, {"member": "cell 5, site 107", "note": "Its form is of a sort that in HSE06 is almost never as stable as charge +1, except in Ga-rich films with no In.", "r²SCAN": 0.0}, {"member": "cell 5, site 117", "note": "Its form is shallow in r²SCAN, and may ionise in a larger cell. Its form lies over another that a wider search found at its site. Its form is of a sort that in HSE06 is almost never as stable as charge +1, except in Ga-rich films with no In. Its form relaxes to another structure in HSE06.", "r²SCAN": 1.0}, {"member": "cell 5, site 126", "note": "Its form is shallow in r²SCAN, and may ionise in a larger cell. Its form leaves a lasting rearrangement of the film. Its form is of a sort that in HSE06 is almost never as stable as charge +1, except in Ga-rich films with no In.", "r²SCAN": 0.0}, {"member": "cell 5, site 99", "note": "Its form leaves a lasting rearrangement of the film. Its form is of a sort that in HSE06 is almost never as stable as charge +1, except in Ga-rich films with no In.", "r²SCAN": 1.0}, {"member": "cell 6, site 152", "note": "Its form leaves a lasting rearrangement of the film. Its form lies over another that a wider search found at its site. Its form is of a sort that in HSE06 is almost never as stable as charge +1, except in Ga-rich films with no In.", "r²SCAN": 0.0}, {"member": "cell 6, site 158", "note": "Its form is shallow in r²SCAN, and may ionise in a larger cell. Its form lies over another that a wider search found at its site. Its form is of a sort that in HSE06 is almost never as stable as charge +1, except in Ga-rich films with no In.", "r²SCAN": 0.0}, {"member": "cell 6, site 158, from a search of the whole cell", "note": "Its form leaves a lasting rearrangement of the film. Its form is of a sort that in HSE06 is almost never as stable as charge +1, except in Ga-rich films with no In.", "r²SCAN": 1.0}, {"member": "cell 6, site 71", "note": "Its form leaves a lasting rearrangement of the film. Its form lies over another that a wider search found at its site. Its form is of a sort that in HSE06 is almost never as stable as charge +1, except in Ga-rich films with no In.", "r²SCAN": 0.0}, {"member": "cell 6, site 84", "note": "Its form is shallow in r²SCAN, and may ionise in a larger cell. Its form leaves a lasting rearrangement of the film. Its form is of a sort that in HSE06 is almost never as stable as charge +1, except in Ga-rich films with no In.", "r²SCAN": 0.0}, {"member": "cell 7, site 113", "note": "Its form is of a sort that in HSE06 is almost never as stable as charge +1, except in Ga-rich films with no In.", "r²SCAN": 0.0}, {"member": "cell 7, site 115", "note": "Its form is shallow in r²SCAN, and may ionise in a larger cell. Its form lies over another that a wider search found at its site. Its form is of a sort that in HSE06 is almost never as stable as charge +1, except in Ga-rich films with no In.", "r²SCAN": 0.0}, {"member": "cell 7, site 124", "note": "Its form is shallow in r²SCAN, and may ionise in a larger cell. Its form is of a sort that in HSE06 is almost never as stable as charge +1, except in Ga-rich films with no In.", "r²SCAN": 1.0}, {"member": "cell 7, site 151", "note": "Its form is shallow in r²SCAN, and may ionise in a larger cell. Its form leaves a lasting rearrangement of the film. Its form is of a sort that in HSE06 is almost never as stable as charge +1, except in Ga-rich films with no In.", "r²SCAN": 0.0}, {"member": "cell 8, site 108", "note": "Its form is shallow in r²SCAN, and may ionise in a larger cell. Its form is of a sort that in HSE06 is almost never as stable as charge +1, except in Ga-rich films with no In.", "r²SCAN": 0.0}, {"member": "cell 8, site 110", "note": "Its form is shallow in r²SCAN, and may ionise in a larger cell. Its form leaves a lasting rearrangement of the film. Its form is of a sort that in HSE06 is almost never as stable as charge +1, except in Ga-rich films with no In.", "r²SCAN": 0.0}, {"member": "cell 8, site 123", "note": "Its form leaves a lasting rearrangement of the film. Its form is of a sort that in HSE06 is almost never as stable as charge +1, except in Ga-rich films with no In.", "r²SCAN": -1.0}, {"member": "cell 8, site 148", "note": "Its form is of a sort that in HSE06 is almost never as stable as charge +1, except in Ga-rich films with no In.", "r²SCAN": 1.0}]}, {"quantity": "the change from the perfect film in the mean initial-state shift of the O other than a hydroxyl's within 4 Å of the defect at charge +1, in eV", "methods_and_checks": ["Plane-wave PAW DFT in VASP 6.6.1, with the potentials In_d, Ga_d_GW, Zn, O and H, at 450 eV, in a periodic amorphous cell of about 72 metal atoms, made self-consistent at the one k-point (¼, ¼, ¼). Each run begins with a rough one in PBEsol, which in a charged cell gives a BRMIX warning, as it starts from neutral atoms. Every run is a single point at a structure that r²SCAN relaxed in our DFT code, in a cell that a learned potential had quenched. A defect's structure is a minimum from a search about one site. It needn't be the lowest there, nor its charge the stable one. The cell has one defect for about 100 O, and a uniform background cancels any charge. Its O are matched to the perfect film's by the least movement, which also names any vacant site, and a distance from the defect is from the nearest of that site and its H. r²SCAN and LAK are meta-GGAs, and HSE06 is a screened hybrid. A shift is a core electron's binding energy, as XPS sees it, less its element's mean in the perfect cell. An initial-state shift has no hole, and is that of the depth of r²SCAN's 1s level, for the metals too. A shift with the hole comes from the cost in total energy of taking an electron from one atom's O 1s, In 3d, Ga 2p or Zn 2p shell and out of the cell, while the valence electrons relax, without spin, and the atoms and the other core electrons are held. That cost less the 1s level's depth is set against its mean over eight O, or two atoms of that metal, drawn at random from the perfect cell, and the difference is added to the initial-state shift. A defect's cell is aligned with the perfect one on the levels of the half of the atoms that lie furthest from the defect. The atoms described are any hydroxyl's O, the nearest metal to any H on metal and, where electrons are trapped, the nearby metal or pair of metals whose spheres gain most s electrons in r²SCAN. Beside an H, those must also match the metals that hold the electrons in our DFT code. If that leaves no O or no metal, the most changed one is added, which is that within 4 Å whose 1s level the defect moves most, up or down. In, Ga and Zn count as bonded to O within 2.65, 2.35 and 2.5 Å, and to H within 2.45, 2.2 and 2.25, and H to O within 1.3. An initial-state shift can have the wrong sign beside a defect: in our first 450 or so defects, r²SCAN's hole added 0.4 to 1.0 eV at a hydroxyl, and took 0.3 to 1.0 eV from a metal with trapped electrons, 0.2 ± 0.1 from a hydride's metal and 0.1 ± 0.2 from an O beside a vacancy. Beside a charged defect that was alone, with no free carriers, the shifts would be roughly 0.2 eV higher for each positive charge and lower for each negative one, which can be 100% of them, and that isn't added. The few drawn atoms leave the zero of the shifts with a hole unsure by about 0.04 eV, or 8% of a shift of 0.5 eV. In five defects' cells, a cutoff of 600 eV or four k-points moved r²SCAN's shifts by at most 0.01 eV, or 2% of their mean size. Between gases, such shifts were within about 5% of those of PySCF with all electrons, though each metal had only two or three gases. No larger cell was tried, and no second code has repeated a film. Against hydroxyls' measured O 1s shifts in eight crystalline hydroxides and oxyhydroxides, r²SCAN's were 14% (0.16 eV) off on average, mostly too small, which passes our bar of 25%. LAK's and HSE06's were 12% off. In amorphous InGaZnO₄, ZnGa₂O₄ and ZnAl₂O₄, seven separations of O 1s from a metal's line, less the same in that metal's own oxide, were 92% (0.23 eV) off in r²SCAN, which misses that bar, though the sources themselves scatter by 0.1 to 0.3 eV. The shifts of metal–metal bonds in GaSe and InSe had the right sign and were 33% too small, but are too few for a test. No shift at a vacancy or a hydride was checked."], "members": [{"member": "cell 1, site 112", "r²SCAN": 0.09}, {"member": "cell 1, site 124", "r²SCAN": 0.1}, {"member": "cell 1, site 127", "r²SCAN": 0.12}, {"member": "cell 1, site 95", "note": "Its form lies over another that a wider search found at its site.", "r²SCAN": 0.14}, {"member": "cell 2, site 106", "r²SCAN": 0.1}, {"member": "cell 2, site 159", "note": "Its form leaves a lasting rearrangement of the film.", "r²SCAN": 0.04}, {"member": "cell 2, site 160", "r²SCAN": 0.14}, {"member": "cell 2, site 72", "note": "Its form lies over another that a wider search found at its site.", "r²SCAN": 0.15}, {"member": "cell 3, site 118", "r²SCAN": 0.1}, {"member": "cell 3, site 136", "r²SCAN": 0.13}, {"member": "cell 3, site 154", "r²SCAN": 0.07}, {"member": "cell 3, site 71", "r²SCAN": 0.12}, {"member": "cell 4, site 114", "r²SCAN": 0.05}, {"member": "cell 4, site 144"}, {"member": "cell 4, site 160", "r²SCAN": 0.14}, {"member": "cell 4, site 93", "r²SCAN": 0.12}, {"member": "cell 5, site 107", "note": "Its form leaves a lasting rearrangement of the film. Its form lies over another that a wider search found at its site. Its form relaxes to another structure in HSE06.", "r²SCAN": 0.1}, {"member": "cell 5, site 117", "r²SCAN": 0.1}, {"member": "cell 5, site 126", "r²SCAN": 0.16}, {"member": "cell 5, site 99", "r²SCAN": 0.14}, {"member": "cell 6, site 152", "r²SCAN": 0.06}, {"member": "cell 6, site 158", "r²SCAN": 0.22}, {"member": "cell 6, site 71", "r²SCAN": 0.18}, {"member": "cell 6, site 84", "r²SCAN": 0.09}, {"member": "cell 7, site 113", "r²SCAN": 0.08}, {"member": "cell 7, site 115", "note": "Its form leaves a lasting rearrangement of the film.", "r²SCAN": 0.04}, {"member": "cell 7, site 124"}, {"member": "cell 7, site 151", "note": "Its form leaves a lasting rearrangement of the film.", "r²SCAN": -0.18}, {"member": "cell 8, site 108", "note": "Its form leaves a lasting rearrangement of the film.", "r²SCAN": -0.02}, {"member": "cell 8, site 110", "r²SCAN": 0.14}, {"member": "cell 8, site 123", "r²SCAN": 0.14}, {"member": "cell 8, site 148", "r²SCAN": 0.12}]}, {"quantity": "the change from the perfect film in the number of the cell's O other than a hydroxyl's with an initial-state shift of over +0.8 eV at charge +1", "methods_and_checks": ["Plane-wave PAW DFT in VASP 6.6.1, with the potentials In_d, Ga_d_GW, Zn, O and H, at 450 eV, in a periodic amorphous cell of about 72 metal atoms, made self-consistent at the one k-point (¼, ¼, ¼). Each run begins with a rough one in PBEsol, which in a charged cell gives a BRMIX warning, as it starts from neutral atoms. Every run is a single point at a structure that r²SCAN relaxed in our DFT code, in a cell that a learned potential had quenched. A defect's structure is a minimum from a search about one site. It needn't be the lowest there, nor its charge the stable one. The cell has one defect for about 100 O, and a uniform background cancels any charge. Its O are matched to the perfect film's by the least movement, which also names any vacant site, and a distance from the defect is from the nearest of that site and its H. r²SCAN and LAK are meta-GGAs, and HSE06 is a screened hybrid. A shift is a core electron's binding energy, as XPS sees it, less its element's mean in the perfect cell. An initial-state shift has no hole, and is that of the depth of r²SCAN's 1s level, for the metals too. A shift with the hole comes from the cost in total energy of taking an electron from one atom's O 1s, In 3d, Ga 2p or Zn 2p shell and out of the cell, while the valence electrons relax, without spin, and the atoms and the other core electrons are held. That cost less the 1s level's depth is set against its mean over eight O, or two atoms of that metal, drawn at random from the perfect cell, and the difference is added to the initial-state shift. A defect's cell is aligned with the perfect one on the levels of the half of the atoms that lie furthest from the defect. The atoms described are any hydroxyl's O, the nearest metal to any H on metal and, where electrons are trapped, the nearby metal or pair of metals whose spheres gain most s electrons in r²SCAN. Beside an H, those must also match the metals that hold the electrons in our DFT code. If that leaves no O or no metal, the most changed one is added, which is that within 4 Å whose 1s level the defect moves most, up or down. In, Ga and Zn count as bonded to O within 2.65, 2.35 and 2.5 Å, and to H within 2.45, 2.2 and 2.25, and H to O within 1.3. An initial-state shift can have the wrong sign beside a defect: in our first 450 or so defects, r²SCAN's hole added 0.4 to 1.0 eV at a hydroxyl, and took 0.3 to 1.0 eV from a metal with trapped electrons, 0.2 ± 0.1 from a hydride's metal and 0.1 ± 0.2 from an O beside a vacancy. Beside a charged defect that was alone, with no free carriers, the shifts would be roughly 0.2 eV higher for each positive charge and lower for each negative one, which can be 100% of them, and that isn't added. The few drawn atoms leave the zero of the shifts with a hole unsure by about 0.04 eV, or 8% of a shift of 0.5 eV. In five defects' cells, a cutoff of 600 eV or four k-points moved r²SCAN's shifts by at most 0.01 eV, or 2% of their mean size. Between gases, such shifts were within about 5% of those of PySCF with all electrons, though each metal had only two or three gases. No larger cell was tried, and no second code has repeated a film. Against hydroxyls' measured O 1s shifts in eight crystalline hydroxides and oxyhydroxides, r²SCAN's were 14% (0.16 eV) off on average, mostly too small, which passes our bar of 25%. LAK's and HSE06's were 12% off. In amorphous InGaZnO₄, ZnGa₂O₄ and ZnAl₂O₄, seven separations of O 1s from a metal's line, less the same in that metal's own oxide, were 92% (0.23 eV) off in r²SCAN, which misses that bar, though the sources themselves scatter by 0.1 to 0.3 eV. The shifts of metal–metal bonds in GaSe and InSe had the right sign and were 33% too small, but are too few for a test. No shift at a vacancy or a hydride was checked."], "members": [{"member": "cell 1, site 112", "r²SCAN": -1.0}, {"member": "cell 1, site 124", "r²SCAN": -1.0}, {"member": "cell 1, site 127", "r²SCAN": 1.0}, {"member": "cell 1, site 95", "note": "Its form lies over another that a wider search found at its site.", "r²SCAN": 0.0}, {"member": "cell 2, site 106", "r²SCAN": 0.0}, {"member": "cell 2, site 159", "note": "Its form leaves a lasting rearrangement of the film.", "r²SCAN": 0.0}, {"member": "cell 2, site 160", "r²SCAN": -1.0}, {"member": "cell 2, site 72", "note": "Its form lies over another that a wider search found at its site.", "r²SCAN": 1.0}, {"member": "cell 3, site 118", "r²SCAN": -1.0}, {"member": "cell 3, site 136", "r²SCAN": -1.0}, {"member": "cell 3, site 154", "r²SCAN": -1.0}, {"member": "cell 3, site 71", "r²SCAN": 0.0}, {"member": "cell 4, site 114", "r²SCAN": 0.0}, {"member": "cell 4, site 144", "r²SCAN": -1.0}, {"member": "cell 4, site 160", "r²SCAN": 1.0}, {"member": "cell 4, site 93", "r²SCAN": -1.0}, {"member": "cell 5, site 107", "note": "Its form leaves a lasting rearrangement of the film. Its form lies over another that a wider search found at its site. Its form relaxes to another structure in HSE06.", "r²SCAN": 0.0}, {"member": "cell 5, site 117", "r²SCAN": 1.0}, {"member": "cell 5, site 126", "r²SCAN": 0.0}, {"member": "cell 5, site 99", "r²SCAN": 0.0}, {"member": "cell 6, site 152", "r²SCAN": 0.0}, {"member": "cell 6, site 158", "r²SCAN": 1.0}, {"member": "cell 6, site 71", "r²SCAN": 0.0}, {"member": "cell 6, site 84", "r²SCAN": 1.0}, {"member": "cell 7, site 113", "r²SCAN": 0.0}, {"member": "cell 7, site 115", "note": "Its form leaves a lasting rearrangement of the film.", "r²SCAN": 1.0}, {"member": "cell 7, site 124", "r²SCAN": 1.0}, {"member": "cell 7, site 151", "note": "Its form leaves a lasting rearrangement of the film.", "r²SCAN": 0.0}, {"member": "cell 8, site 108", "note": "Its form leaves a lasting rearrangement of the film.", "r²SCAN": 0.0}, {"member": "cell 8, site 110", "r²SCAN": 0.0}, {"member": "cell 8, site 123", "r²SCAN": 1.0}, {"member": "cell 8, site 148", "r²SCAN": 0.0}]}, {"quantity": "the Ga 2p shift of a metal with a share of the trapped electrons at charge −1 (with two electrons trapped on metals), with the hole, in eV", "methods_and_checks": ["Plane-wave PAW DFT in VASP 6.6.1, with the potentials In_d, Ga_d_GW, Zn, O and H, at 450 eV, in a periodic amorphous cell of about 72 metal atoms, made self-consistent at the one k-point (¼, ¼, ¼). Each run begins with a rough one in PBEsol, which in a charged cell gives a BRMIX warning, as it starts from neutral atoms. Every run is a single point at a structure that r²SCAN relaxed in our DFT code, in a cell that a learned potential had quenched. A defect's structure is a minimum from a search about one site. It needn't be the lowest there, nor its charge the stable one. The cell has one defect for about 100 O, and a uniform background cancels any charge. Its O are matched to the perfect film's by the least movement, which also names any vacant site, and a distance from the defect is from the nearest of that site and its H. r²SCAN and LAK are meta-GGAs, and HSE06 is a screened hybrid. A shift is a core electron's binding energy, as XPS sees it, less its element's mean in the perfect cell. An initial-state shift has no hole, and is that of the depth of r²SCAN's 1s level, for the metals too. A shift with the hole comes from the cost in total energy of taking an electron from one atom's O 1s, In 3d, Ga 2p or Zn 2p shell and out of the cell, while the valence electrons relax, without spin, and the atoms and the other core electrons are held. That cost less the 1s level's depth is set against its mean over eight O, or two atoms of that metal, drawn at random from the perfect cell, and the difference is added to the initial-state shift. A defect's cell is aligned with the perfect one on the levels of the half of the atoms that lie furthest from the defect. The atoms described are any hydroxyl's O, the nearest metal to any H on metal and, where electrons are trapped, the nearby metal or pair of metals whose spheres gain most s electrons in r²SCAN. Beside an H, those must also match the metals that hold the electrons in our DFT code. If that leaves no O or no metal, the most changed one is added, which is that within 4 Å whose 1s level the defect moves most, up or down. In, Ga and Zn count as bonded to O within 2.65, 2.35 and 2.5 Å, and to H within 2.45, 2.2 and 2.25, and H to O within 1.3. An initial-state shift can have the wrong sign beside a defect: in our first 450 or so defects, r²SCAN's hole added 0.4 to 1.0 eV at a hydroxyl, and took 0.3 to 1.0 eV from a metal with trapped electrons, 0.2 ± 0.1 from a hydride's metal and 0.1 ± 0.2 from an O beside a vacancy. Beside a charged defect that was alone, with no free carriers, the shifts would be roughly 0.2 eV higher for each positive charge and lower for each negative one, which can be 100% of them, and that isn't added. The few drawn atoms leave the zero of the shifts with a hole unsure by about 0.04 eV, or 8% of a shift of 0.5 eV. In five defects' cells, a cutoff of 600 eV or four k-points moved r²SCAN's shifts by at most 0.01 eV, or 2% of their mean size. Between gases, such shifts were within about 5% of those of PySCF with all electrons, though each metal had only two or three gases. No larger cell was tried, and no second code has repeated a film. Against hydroxyls' measured O 1s shifts in eight crystalline hydroxides and oxyhydroxides, r²SCAN's were 14% (0.16 eV) off on average, mostly too small, which passes our bar of 25%. LAK's and HSE06's were 12% off. In amorphous InGaZnO₄, ZnGa₂O₄ and ZnAl₂O₄, seven separations of O 1s from a metal's line, less the same in that metal's own oxide, were 92% (0.23 eV) off in r²SCAN, which misses that bar, though the sources themselves scatter by 0.1 to 0.3 eV. The shifts of metal–metal bonds in GaSe and InSe had the right sign and were 33% too small, but are too few for a test. No shift at a vacancy or a hydride was checked."], "members": [{"member": "cell 1, site 112, Ga 52 (3 O)", "note": "Its form is of a sort that in HSE06 is almost never as stable as charge +1, except in Ga-rich films with no In.", "r²SCAN": -0.22, "LAK": -0.28, "HSE06": -0.22}, {"member": "cell 3, site 118, Ga 43 (3 O)", "note": "Its form is shallow in r²SCAN, and may ionise in a larger cell. Its form is of a sort that in HSE06 is almost never as stable as charge +1, except in Ga-rich films with no In.", "r²SCAN": -0.67, "LAK": -0.73, "HSE06": -0.75}, {"member": "cell 3, site 154, Ga 43 (3 O)", "note": "Its form is of a sort that in HSE06 is almost never as stable as charge +1, except in Ga-rich films with no In.", "r²SCAN": -0.77, "LAK": -0.84, "HSE06": -0.85}, {"member": "cell 4, site 160, Ga 44 (3 O)", "note": "Its form is shallow in r²SCAN, and may ionise in a larger cell. Its form leaves a lasting rearrangement of the film. Its form lies over another that a wider search found at its site. Its form is of a sort that in HSE06 is almost never as stable as charge +1, except in Ga-rich films with no In.", "r²SCAN": -0.87, "LAK": -0.94, "HSE06": -0.98}, {"member": "cell 4, site 160, Ga 53 (3 O)", "note": "Its form is shallow in r²SCAN, and may ionise in a larger cell. Its form leaves a lasting rearrangement of the film. Its form lies over another that a wider search found at its site. Its form is of a sort that in HSE06 is almost never as stable as charge +1, except in Ga-rich films with no In.", "r²SCAN": -0.72, "LAK": -0.8, "HSE06": -0.8}, {"member": "cell 6, site 71, Ga 42 (3 O)", "note": "Its form leaves a lasting rearrangement of the film. Its form lies over another that a wider search found at its site. Its form is of a sort that in HSE06 is almost never as stable as charge +1, except in Ga-rich films with no In.", "r²SCAN": -0.48, "LAK": -0.49, "HSE06": -0.55}, {"member": "cell 6, site 71, Ga 45 (3 O)", "note": "Its form leaves a lasting rearrangement of the film. Its form lies over another that a wider search found at its site. Its form is of a sort that in HSE06 is almost never as stable as charge +1, except in Ga-rich films with no In.", "r²SCAN": -0.44, "LAK": -0.47, "HSE06": -0.49}, {"member": "cell 6, site 84, Ga 42 (3 O)", "note": "Its form is shallow in r²SCAN, and may ionise in a larger cell. Its form leaves a lasting rearrangement of the film. Its form is of a sort that in HSE06 is almost never as stable as charge +1, except in Ga-rich films with no In.", "r²SCAN": -0.7, "LAK": -0.74, "HSE06": -0.77}, {"member": "cell 7, site 151, Ga 45 (3 O)", "note": "Its form is shallow in r²SCAN, and may ionise in a larger cell. Its form leaves a lasting rearrangement of the film. Its form is of a sort that in HSE06 is almost never as stable as charge +1, except in Ga-rich films with no In.", "r²SCAN": -0.69, "LAK": -0.74, "HSE06": -0.76}], "agreement": {"margin": 0.05, "all methods": {"on_each_member's_sign": {"agree": 9, "disagree": 0}, "on_each_pair's_order": {"agree": 28, "disagree": 0, "too_close_to_tell": 8}}, "LAK against r²SCAN": {"on_each_member's_sign": {"agree": 9, "disagree": 0}, "on_each_pair's_order": {"agree": 28, "disagree": 0, "too_close_to_tell": 8}, "mean_difference": -0.0522, "mean_absolute_difference_as_percent_of_the_mean_size": 8.5, "mean_absolute_difference_in_changes_between_members_as_percent_of_their_mean_size": 11.5}, "HSE06 against r²SCAN": {"on_each_member's_sign": {"agree": 9, "disagree": 0}, "on_each_pair's_order": {"agree": 28, "disagree": 0, "too_close_to_tell": 8}, "mean_difference": -0.0678, "mean_absolute_difference_as_percent_of_the_mean_size": 11.0, "mean_absolute_difference_in_changes_between_members_as_percent_of_their_mean_size": 13.7}}}, {"quantity": "the In 3d shift of the nearest metal to an H on metal at charge −1, with the hole, in eV", "methods_and_checks": ["Plane-wave PAW DFT in VASP 6.6.1, with the potentials In_d, Ga_d_GW, Zn, O and H, at 450 eV, in a periodic amorphous cell of about 72 metal atoms, made self-consistent at the one k-point (¼, ¼, ¼). Each run begins with a rough one in PBEsol, which in a charged cell gives a BRMIX warning, as it starts from neutral atoms. Every run is a single point at a structure that r²SCAN relaxed in our DFT code, in a cell that a learned potential had quenched. A defect's structure is a minimum from a search about one site. It needn't be the lowest there, nor its charge the stable one. The cell has one defect for about 100 O, and a uniform background cancels any charge. Its O are matched to the perfect film's by the least movement, which also names any vacant site, and a distance from the defect is from the nearest of that site and its H. r²SCAN and LAK are meta-GGAs, and HSE06 is a screened hybrid. A shift is a core electron's binding energy, as XPS sees it, less its element's mean in the perfect cell. An initial-state shift has no hole, and is that of the depth of r²SCAN's 1s level, for the metals too. A shift with the hole comes from the cost in total energy of taking an electron from one atom's O 1s, In 3d, Ga 2p or Zn 2p shell and out of the cell, while the valence electrons relax, without spin, and the atoms and the other core electrons are held. That cost less the 1s level's depth is set against its mean over eight O, or two atoms of that metal, drawn at random from the perfect cell, and the difference is added to the initial-state shift. A defect's cell is aligned with the perfect one on the levels of the half of the atoms that lie furthest from the defect. The atoms described are any hydroxyl's O, the nearest metal to any H on metal and, where electrons are trapped, the nearby metal or pair of metals whose spheres gain most s electrons in r²SCAN. Beside an H, those must also match the metals that hold the electrons in our DFT code. If that leaves no O or no metal, the most changed one is added, which is that within 4 Å whose 1s level the defect moves most, up or down. In, Ga and Zn count as bonded to O within 2.65, 2.35 and 2.5 Å, and to H within 2.45, 2.2 and 2.25, and H to O within 1.3. An initial-state shift can have the wrong sign beside a defect: in our first 450 or so defects, r²SCAN's hole added 0.4 to 1.0 eV at a hydroxyl, and took 0.3 to 1.0 eV from a metal with trapped electrons, 0.2 ± 0.1 from a hydride's metal and 0.1 ± 0.2 from an O beside a vacancy. Beside a charged defect that was alone, with no free carriers, the shifts would be roughly 0.2 eV higher for each positive charge and lower for each negative one, which can be 100% of them, and that isn't added. The few drawn atoms leave the zero of the shifts with a hole unsure by about 0.04 eV, or 8% of a shift of 0.5 eV. In five defects' cells, a cutoff of 600 eV or four k-points moved r²SCAN's shifts by at most 0.01 eV, or 2% of their mean size. Between gases, such shifts were within about 5% of those of PySCF with all electrons, though each metal had only two or three gases. No larger cell was tried, and no second code has repeated a film. Against hydroxyls' measured O 1s shifts in eight crystalline hydroxides and oxyhydroxides, r²SCAN's were 14% (0.16 eV) off on average, mostly too small, which passes our bar of 25%. LAK's and HSE06's were 12% off. In amorphous InGaZnO₄, ZnGa₂O₄ and ZnAl₂O₄, seven separations of O 1s from a metal's line, less the same in that metal's own oxide, were 92% (0.23 eV) off in r²SCAN, which misses that bar, though the sources themselves scatter by 0.1 to 0.3 eV. The shifts of metal–metal bonds in GaSe and InSe had the right sign and were 33% too small, but are too few for a test. No shift at a vacancy or a hydride was checked."], "members": [{"member": "cell 1, site 112, In 12 (4 O and 1 H)", "note": "Its form leaves a lasting rearrangement of the film. Its form is of a sort that usually isn't the lowest at this charge.", "r²SCAN": 0.13, "LAK": 0.13, "HSE06": 0.14}, {"member": "cell 1, site 124, In 21 (5 O and 1 H)", "note": "Its form leaves a lasting rearrangement of the film. Its form is of a sort that usually isn't the lowest at this charge.", "r²SCAN": -0.04, "LAK": -0.04, "HSE06": -0.05}, {"member": "cell 1, site 127, In 13 (4 O and 1 H)", "note": "Its form leaves a lasting rearrangement of the film. Its form is of a sort that usually isn't the lowest at this charge.", "r²SCAN": 0.06, "LAK": 0.03, "HSE06": 0.07}, {"member": "cell 2, site 106, In 35 (5 O and 1 H)", "note": "Its form leaves a lasting rearrangement of the film. Its form is of a sort that usually isn't the lowest at this charge.", "r²SCAN": -0.26, "LAK": -0.25, "HSE06": -0.29}, {"member": "cell 2, site 160, In 28 (5 O and 1 H)", "note": "Its form leaves a lasting rearrangement of the film. Its form is of a sort that usually isn't the lowest at this charge.", "r²SCAN": 0.03, "LAK": 0.04, "HSE06": -0.01}, {"member": "cell 3, site 136, In 37 (5 O and 1 H)", "note": "Its form leaves a lasting rearrangement of the film. Its form is of a sort that usually isn't the lowest at this charge.", "r²SCAN": -0.45, "LAK": -0.5, "HSE06": -0.49}, {"member": "cell 3, site 154, In 31 (5 O and 1 H)", "note": "Its form leaves a lasting rearrangement of the film. Its form is of a sort that usually isn't the lowest at this charge.", "r²SCAN": -0.12, "LAK": -0.16, "HSE06": -0.16}, {"member": "cell 3, site 71, In 32 (4 O and 1 H)", "note": "Its form is of a sort that usually isn't the lowest at this charge.", "r²SCAN": -0.18, "LAK": -0.21, "HSE06": -0.22}, {"member": "cell 4, site 114, In 28 (5 O and 1 H)", "note": "Its form is of a sort that usually isn't the lowest at this charge.", "r²SCAN": -0.33, "LAK": -0.35, "HSE06": -0.37}, {"member": "cell 4, site 160, In 34 (5 O and 1 H)", "note": "Its form is of a sort that usually isn't the lowest at this charge.", "r²SCAN": -0.27, "LAK": -0.26, "HSE06": -0.32}, {"member": "cell 5, site 126, In 28 (5 O and 1 H)", "note": "Its form is of a sort that usually isn't the lowest at this charge.", "r²SCAN": -0.3, "LAK": -0.31, "HSE06": -0.32}, {"member": "cell 5, site 99, In 39 (5 O and 1 H)", "note": "Its form is of a sort that usually isn't the lowest at this charge.", "r²SCAN": -0.43, "LAK": -0.46, "HSE06": -0.47}, {"member": "cell 6, site 158, In 17 (4 O and 1 H)", "note": "Its form is of a sort that usually isn't the lowest at this charge.", "r²SCAN": -0.31, "LAK": -0.35, "HSE06": -0.31}, {"member": "cell 6, site 84, In 36 (5 O and 1 H)", "note": "Its form is of a sort that usually isn't the lowest at this charge.", "r²SCAN": -0.27, "LAK": -0.26, "HSE06": -0.3}, {"member": "cell 7, site 113, In 14 (5 O and 1 H)", "note": "Its form is of a sort that usually isn't the lowest at this charge.", "r²SCAN": 0.03, "LAK": 0.01, "HSE06": 0.01}, {"member": "cell 7, site 151, In 7 (5 O and 1 H)", "note": "Its form is of a sort that usually isn't the lowest at this charge.", "r²SCAN": -0.16, "LAK": -0.16, "HSE06": -0.2}, {"member": "cell 8, site 108, In 22 (5 O and 1 H)", "note": "Its form is of a sort that usually isn't the lowest at this charge.", "r²SCAN": -0.06, "LAK": -0.07, "HSE06": -0.11}, {"member": "cell 8, site 148, In 30 (5 O and 1 H)", "note": "Its form leaves a lasting rearrangement of the film. Its form is of a sort that usually isn't the lowest at this charge. Its form relaxes to another structure in HSE06.", "r²SCAN": 0.04, "LAK": 0.04, "HSE06": -0.02}], "agreement": {"margin": 0.05, "all methods": {"on_each_member's_sign": {"agree": 13, "disagree": 0, "too_close_to_tell": 5}, "on_each_pair's_order": {"agree": 122, "disagree": 0, "too_close_to_tell": 31}}, "LAK against r²SCAN": {"on_each_member's_sign": {"agree": 13, "disagree": 0, "too_close_to_tell": 5}, "on_each_pair's_order": {"agree": 126, "disagree": 0, "too_close_to_tell": 27}, "mean_difference": -0.0133, "mean_absolute_difference_as_percent_of_the_mean_size": 9.2, "mean_absolute_difference_in_changes_between_members_as_percent_of_their_mean_size": 11.0}, "HSE06 against r²SCAN": {"on_each_member's_sign": {"agree": 14, "disagree": 0, "too_close_to_tell": 4}, "on_each_pair's_order": {"agree": 127, "disagree": 0, "too_close_to_tell": 26}, "mean_difference": -0.0294, "mean_absolute_difference_as_percent_of_the_mean_size": 16.4, "mean_absolute_difference_in_changes_between_members_as_percent_of_their_mean_size": 10.9}}}, {"quantity": "the In 3d shift of a metal with a share of the trapped electrons at charge −1 (with two electrons trapped on metals), with the hole, in eV", "methods_and_checks": ["Plane-wave PAW DFT in VASP 6.6.1, with the potentials In_d, Ga_d_GW, Zn, O and H, at 450 eV, in a periodic amorphous cell of about 72 metal atoms, made self-consistent at the one k-point (¼, ¼, ¼). Each run begins with a rough one in PBEsol, which in a charged cell gives a BRMIX warning, as it starts from neutral atoms. Every run is a single point at a structure that r²SCAN relaxed in our DFT code, in a cell that a learned potential had quenched. A defect's structure is a minimum from a search about one site. It needn't be the lowest there, nor its charge the stable one. The cell has one defect for about 100 O, and a uniform background cancels any charge. Its O are matched to the perfect film's by the least movement, which also names any vacant site, and a distance from the defect is from the nearest of that site and its H. r²SCAN and LAK are meta-GGAs, and HSE06 is a screened hybrid. A shift is a core electron's binding energy, as XPS sees it, less its element's mean in the perfect cell. An initial-state shift has no hole, and is that of the depth of r²SCAN's 1s level, for the metals too. A shift with the hole comes from the cost in total energy of taking an electron from one atom's O 1s, In 3d, Ga 2p or Zn 2p shell and out of the cell, while the valence electrons relax, without spin, and the atoms and the other core electrons are held. That cost less the 1s level's depth is set against its mean over eight O, or two atoms of that metal, drawn at random from the perfect cell, and the difference is added to the initial-state shift. A defect's cell is aligned with the perfect one on the levels of the half of the atoms that lie furthest from the defect. The atoms described are any hydroxyl's O, the nearest metal to any H on metal and, where electrons are trapped, the nearby metal or pair of metals whose spheres gain most s electrons in r²SCAN. Beside an H, those must also match the metals that hold the electrons in our DFT code. If that leaves no O or no metal, the most changed one is added, which is that within 4 Å whose 1s level the defect moves most, up or down. In, Ga and Zn count as bonded to O within 2.65, 2.35 and 2.5 Å, and to H within 2.45, 2.2 and 2.25, and H to O within 1.3. An initial-state shift can have the wrong sign beside a defect: in our first 450 or so defects, r²SCAN's hole added 0.4 to 1.0 eV at a hydroxyl, and took 0.3 to 1.0 eV from a metal with trapped electrons, 0.2 ± 0.1 from a hydride's metal and 0.1 ± 0.2 from an O beside a vacancy. Beside a charged defect that was alone, with no free carriers, the shifts would be roughly 0.2 eV higher for each positive charge and lower for each negative one, which can be 100% of them, and that isn't added. The few drawn atoms leave the zero of the shifts with a hole unsure by about 0.04 eV, or 8% of a shift of 0.5 eV. In five defects' cells, a cutoff of 600 eV or four k-points moved r²SCAN's shifts by at most 0.01 eV, or 2% of their mean size. Between gases, such shifts were within about 5% of those of PySCF with all electrons, though each metal had only two or three gases. No larger cell was tried, and no second code has repeated a film. Against hydroxyls' measured O 1s shifts in eight crystalline hydroxides and oxyhydroxides, r²SCAN's were 14% (0.16 eV) off on average, mostly too small, which passes our bar of 25%. LAK's and HSE06's were 12% off. In amorphous InGaZnO₄, ZnGa₂O₄ and ZnAl₂O₄, seven separations of O 1s from a metal's line, less the same in that metal's own oxide, were 92% (0.23 eV) off in r²SCAN, which misses that bar, though the sources themselves scatter by 0.1 to 0.3 eV. The shifts of metal–metal bonds in GaSe and InSe had the right sign and were 33% too small, but are too few for a test. No shift at a vacancy or a hydride was checked."], "members": [{"member": "cell 1, site 112, In 24 (3 O)", "note": "Its form is of a sort that in HSE06 is almost never as stable as charge +1, except in Ga-rich films with no In.", "r²SCAN": -0.5, "LAK": -0.53, "HSE06": -0.53}, {"member": "cell 1, site 124, In 21 (5 O)", "note": "Its form is shallow in r²SCAN, and may ionise in a larger cell. Its form leaves a lasting rearrangement of the film. Its form is of a sort that in HSE06 is almost never as stable as charge +1, except in Ga-rich films with no In.", "r²SCAN": -0.39, "LAK": -0.41, "HSE06": -0.45}, {"member": "cell 1, site 124, In 25 (4 O)", "note": "Its form is shallow in r²SCAN, and may ionise in a larger cell. Its form leaves a lasting rearrangement of the film. Its form is of a sort that in HSE06 is almost never as stable as charge +1, except in Ga-rich films with no In.", "r²SCAN": -0.49, "LAK": -0.5, "HSE06": -0.56}, {"member": "cell 1, site 127, In 13 (3 O)", "note": "Its form leaves a lasting rearrangement of the film. Its form lies over another that a wider search found at its site. Its form is of a sort that in HSE06 is almost never as stable as charge +1, except in Ga-rich films with no In.", "r²SCAN": -0.52, "LAK": -0.53, "HSE06": -0.56}, {"member": "cell 1, site 127, In 15 (5 O)", "note": "Its form leaves a lasting rearrangement of the film. Its form lies over another that a wider search found at its site. Its form is of a sort that in HSE06 is almost never as stable as charge +1, except in Ga-rich films with no In.", "r²SCAN": -0.06, "LAK": -0.08, "HSE06": -0.08}, {"member": "cell 1, site 95, In 3 (4 O)", "note": "Its form is shallow in r²SCAN, and may ionise in a larger cell. Its form leaves a lasting rearrangement of the film. Its form is of a sort that in HSE06 is almost never as stable as charge +1, except in Ga-rich films with no In.", "r²SCAN": -0.79, "LAK": -0.79, "HSE06": -0.88}, {"member": "cell 2, site 106, In 21 (5 O)", "note": "Its form leaves a lasting rearrangement of the film. Its form is of a sort that in HSE06 is almost never as stable as charge +1, except in Ga-rich films with no In.", "r²SCAN": -0.01, "LAK": -0.03, "HSE06": -0.05}, {"member": "cell 2, site 106, In 5 (4 O)", "note": "Its form leaves a lasting rearrangement of the film. Its form is of a sort that in HSE06 is almost never as stable as charge +1, except in Ga-rich films with no In.", "LAK": -0.4, "HSE06": -0.47}, {"member": "cell 2, site 159, In 38 (4 O)", "note": "Its form is shallow in r²SCAN, and may ionise in a larger cell. Its form is of a sort that in HSE06 is almost never as stable as charge +1, except in Ga-rich films with no In.", "r²SCAN": -0.45, "LAK": -0.44, "HSE06": -0.62}, {"member": "cell 2, site 160, In 28 (5 O)", "note": "Its form is shallow in r²SCAN, and may ionise in a larger cell. Its form is of a sort that in HSE06 is almost never as stable as charge +1, except in Ga-rich films with no In.", "r²SCAN": -0.99, "LAK": -1.0, "HSE06": -1.24}, {"member": "cell 2, site 72, In 1 (3 O)", "note": "Its form is of a sort that in HSE06 is almost never as stable as charge +1, except in Ga-rich films with no In.", "r²SCAN": -0.05, "LAK": -0.01, "HSE06": -0.09}, {"member": "cell 3, site 136, In 1 (5 O)", "note": "Its form is shallow in r²SCAN, and may ionise in a larger cell. Its form leaves a lasting rearrangement of the film. Its form lies over another that a wider search found at its site. Its form is of a sort that in HSE06 is almost never as stable as charge +1, except in Ga-rich films with no In.", "r²SCAN": -0.46, "LAK": -0.52, "HSE06": -0.53}, {"member": "cell 3, site 136, In 29 (4 O)", "note": "Its form is shallow in r²SCAN, and may ionise in a larger cell. Its form leaves a lasting rearrangement of the film. Its form lies over another that a wider search found at its site. Its form is of a sort that in HSE06 is almost never as stable as charge +1, except in Ga-rich films with no In.", "r²SCAN": -0.24, "LAK": -0.28, "HSE06": -0.29}, {"member": "cell 3, site 71, In 32 (3 O)", "note": "Its form is shallow in r²SCAN, and may ionise in a larger cell. Its form leaves a lasting rearrangement of the film. Its form is of a sort that in HSE06 is almost never as stable as charge +1, except in Ga-rich films with no In.", "r²SCAN": -0.62, "LAK": -0.67, "HSE06": -0.77}, {"member": "cell 4, site 114, In 28 (4 O)", "note": "Its form leaves a lasting rearrangement of the film. Its form is of a sort that in HSE06 is almost never as stable as charge +1, except in Ga-rich films with no In.", "r²SCAN": -0.43, "LAK": -0.46, "HSE06": -0.5}, {"member": "cell 4, site 144, In 6 (4 O)", "note": "Its form is shallow in r²SCAN, and may ionise in a larger cell. Its form lies over another that a wider search found at its site. Its form is of a sort that in HSE06 is almost never as stable as charge +1, except in Ga-rich films with no In.", "r²SCAN": -0.45, "LAK": -0.48, "HSE06": -0.56}, {"member": "cell 4, site 93, In 15 (4 O)", "note": "Its form is shallow in r²SCAN, and may ionise in a larger cell. Its form leaves a lasting rearrangement of the film. Its form is of a sort that in HSE06 is almost never as stable as charge +1, except in Ga-rich films with no In.", "LAK": -0.45, "HSE06": -0.52}, {"member": "cell 4, site 93, In 30 (4 O)", "note": "Its form is shallow in r²SCAN, and may ionise in a larger cell. Its form leaves a lasting rearrangement of the film. Its form is of a sort that in HSE06 is almost never as stable as charge +1, except in Ga-rich films with no In.", "r²SCAN": -0.61, "LAK": -0.71, "HSE06": -0.69}, {"member": "cell 5, site 107, In 39 (4 O)", "note": "Its form is of a sort that in HSE06 is almost never as stable as charge +1, except in Ga-rich films with no In.", "r²SCAN": -0.48, "LAK": -0.51, "HSE06": -0.52}, {"member": "cell 5, site 107, In 4 (5 O)", "note": "Its form is of a sort that in HSE06 is almost never as stable as charge +1, except in Ga-rich films with no In.", "r²SCAN": 0.07, "LAK": 0.06, "HSE06": 0.04}, {"member": "cell 5, site 117, In 12 (3 O)", "note": "Its form is shallow in r²SCAN, and may ionise in a larger cell. Its form lies over another that a wider search found at its site. Its form is of a sort that in HSE06 is almost never as stable as charge +1, except in Ga-rich films with no In. Its form relaxes to another structure in HSE06.", "r²SCAN": -0.31, "LAK": -0.33, "HSE06": -0.4}, {"member": "cell 5, site 126, In 0 (4 O)", "note": "Its form is shallow in r²SCAN, and may ionise in a larger cell. Its form leaves a lasting rearrangement of the film. Its form is of a sort that in HSE06 is almost never as stable as charge +1, except in Ga-rich films with no In.", "r²SCAN": -0.48, "LAK": -0.53, "HSE06": -0.57}, {"member": "cell 5, site 99, In 30 (3 O)", "note": "Its form leaves a lasting rearrangement of the film. Its form is of a sort that in HSE06 is almost never as stable as charge +1, except in Ga-rich films with no In.", "r²SCAN": -0.28, "LAK": -0.31, "HSE06": -0.3}, {"member": "cell 6, site 152, In 17 (4 O)", "note": "Its form leaves a lasting rearrangement of the film. Its form lies over another that a wider search found at its site. Its form is of a sort that in HSE06 is almost never as stable as charge +1, except in Ga-rich films with no In.", "r²SCAN": -0.12, "LAK": -0.16, "HSE06": -0.16}, {"member": "cell 6, site 152, In 40 (3 O)", "note": "Its form leaves a lasting rearrangement of the film. Its form lies over another that a wider search found at its site. Its form is of a sort that in HSE06 is almost never as stable as charge +1, except in Ga-rich films with no In.", "r²SCAN": -0.27, "LAK": -0.31, "HSE06": -0.29}, {"member": "cell 6, site 158, In 40 (3 O)", "note": "Its form is shallow in r²SCAN, and may ionise in a larger cell. Its form lies over another that a wider search found at its site. Its form is of a sort that in HSE06 is almost never as stable as charge +1, except in Ga-rich films with no In.", "r²SCAN": -0.58, "LAK": -0.58, "HSE06": -0.68}, {"member": "cell 6, site 158, from a search of the whole cell, In 16 (4 O)", "note": "Its form leaves a lasting rearrangement of the film. Its form is of a sort that in HSE06 is almost never as stable as charge +1, except in Ga-rich films with no In.", "r²SCAN": -0.09, "LAK": -0.08, "HSE06": -0.12}, {"member": "cell 6, site 158, from a search of the whole cell, In 33 (5 O)", "note": "Its form leaves a lasting rearrangement of the film. Its form is of a sort that in HSE06 is almost never as stable as charge +1, except in Ga-rich films with no In.", "r²SCAN": -0.32, "LAK": -0.37, "HSE06": -0.37}, {"member": "cell 6, site 84, In 24 (5 O)", "note": "Its form is shallow in r²SCAN, and may ionise in a larger cell. Its form leaves a lasting rearrangement of the film. Its form is of a sort that in HSE06 is almost never as stable as charge +1, except in Ga-rich films with no In.", "HSE06": -0.51}, {"member": "cell 7, site 113, In 36 (3 O)", "note": "Its form is of a sort that in HSE06 is almost never as stable as charge +1, except in Ga-rich films with no In.", "r²SCAN": -0.11, "LAK": -0.11, "HSE06": -0.13}, {"note": "Its form is shallow in r²SCAN, and may ionise in a larger cell. Its form lies over another that a wider search found at its site. Its form is of a sort that in HSE06 is almost never as stable as charge +1, except in Ga-rich films with no In.", "r²SCAN": -0.52, "LAK": -0.58, "HSE06": -0.57}, {"note": "Its form is shallow in r²SCAN, and may ionise in a larger cell. Its form lies over another that a wider search found at its site. Its form is of a sort that in HSE06 is almost never as stable as charge +1, except in Ga-rich films with no In.", "r²SCAN": -0.06, "LAK": -0.1, "HSE06": -0.11}, {"member": "cell 7, site 124, In 12 (4 O)", "note": "Its form is shallow in r²SCAN, and may ionise in a larger cell. Its form is of a sort that in HSE06 is almost never as stable as charge +1, except in Ga-rich films with no In.", "r²SCAN": -0.67, "LAK": -0.75, "HSE06": -0.86}, {"member": "cell 8, site 108, In 22 (4 O)", "note": "Its form is shallow in r²SCAN, and may ionise in a larger cell. Its form is of a sort that in HSE06 is almost never as stable as charge +1, except in Ga-rich films with no In.", "r²SCAN": -0.57, "LAK": -0.62, "HSE06": -0.71}, {"member": "cell 8, site 110, In 19 (3 O)", "note": "Its form is shallow in r²SCAN, and may ionise in a larger cell. Its form leaves a lasting rearrangement of the film. Its form is of a sort that in HSE06 is almost never as stable as charge +1, except in Ga-rich films with no In.", "r²SCAN": -0.39, "LAK": -0.4, "HSE06": -0.49}, {"member": "cell 8, site 123, In 11 (3 O)", "note": "Its form leaves a lasting rearrangement of the film. Its form is of a sort that in HSE06 is almost never as stable as charge +1, except in Ga-rich films with no In.", "r²SCAN": 0.15, "LAK": 0.13, "HSE06": 0.1}, {"member": "cell 8, site 148, In 0 (5 O)", "note": "Its form is of a sort that in HSE06 is almost never as stable as charge +1, except in Ga-rich films with no In.", "r²SCAN": 0.04, "LAK": 0.0, "HSE06": -0.02}, {"member": "cell 8, site 148, In 19 (3 O)", "note": "Its form is of a sort that in HSE06 is almost never as stable as charge +1, except in Ga-rich films with no In.", "r²SCAN": -0.02, "LAK": -0.05, "HSE06": -0.07}]}, {"quantity": "the In 3d shift of the most changed metal within 4 Å at charge +1, with the hole, in eV", "methods_and_checks": ["Plane-wave PAW DFT in VASP 6.6.1, with the potentials In_d, Ga_d_GW, Zn, O and H, at 450 eV, in a periodic amorphous cell of about 72 metal atoms, made self-consistent at the one k-point (¼, ¼, ¼). Each run begins with a rough one in PBEsol, which in a charged cell gives a BRMIX warning, as it starts from neutral atoms. Every run is a single point at a structure that r²SCAN relaxed in our DFT code, in a cell that a learned potential had quenched. A defect's structure is a minimum from a search about one site. It needn't be the lowest there, nor its charge the stable one. The cell has one defect for about 100 O, and a uniform background cancels any charge. Its O are matched to the perfect film's by the least movement, which also names any vacant site, and a distance from the defect is from the nearest of that site and its H. r²SCAN and LAK are meta-GGAs, and HSE06 is a screened hybrid. A shift is a core electron's binding energy, as XPS sees it, less its element's mean in the perfect cell. An initial-state shift has no hole, and is that of the depth of r²SCAN's 1s level, for the metals too. A shift with the hole comes from the cost in total energy of taking an electron from one atom's O 1s, In 3d, Ga 2p or Zn 2p shell and out of the cell, while the valence electrons relax, without spin, and the atoms and the other core electrons are held. That cost less the 1s level's depth is set against its mean over eight O, or two atoms of that metal, drawn at random from the perfect cell, and the difference is added to the initial-state shift. A defect's cell is aligned with the perfect one on the levels of the half of the atoms that lie furthest from the defect. The atoms described are any hydroxyl's O, the nearest metal to any H on metal and, where electrons are trapped, the nearby metal or pair of metals whose spheres gain most s electrons in r²SCAN. Beside an H, those must also match the metals that hold the electrons in our DFT code. If that leaves no O or no metal, the most changed one is added, which is that within 4 Å whose 1s level the defect moves most, up or down. In, Ga and Zn count as bonded to O within 2.65, 2.35 and 2.5 Å, and to H within 2.45, 2.2 and 2.25, and H to O within 1.3. An initial-state shift can have the wrong sign beside a defect: in our first 450 or so defects, r²SCAN's hole added 0.4 to 1.0 eV at a hydroxyl, and took 0.3 to 1.0 eV from a metal with trapped electrons, 0.2 ± 0.1 from a hydride's metal and 0.1 ± 0.2 from an O beside a vacancy. Beside a charged defect that was alone, with no free carriers, the shifts would be roughly 0.2 eV higher for each positive charge and lower for each negative one, which can be 100% of them, and that isn't added. The few drawn atoms leave the zero of the shifts with a hole unsure by about 0.04 eV, or 8% of a shift of 0.5 eV. In five defects' cells, a cutoff of 600 eV or four k-points moved r²SCAN's shifts by at most 0.01 eV, or 2% of their mean size. Between gases, such shifts were within about 5% of those of PySCF with all electrons, though each metal had only two or three gases. No larger cell was tried, and no second code has repeated a film. Against hydroxyls' measured O 1s shifts in eight crystalline hydroxides and oxyhydroxides, r²SCAN's were 14% (0.16 eV) off on average, mostly too small, which passes our bar of 25%. LAK's and HSE06's were 12% off. In amorphous InGaZnO₄, ZnGa₂O₄ and ZnAl₂O₄, seven separations of O 1s from a metal's line, less the same in that metal's own oxide, were 92% (0.23 eV) off in r²SCAN, which misses that bar, though the sources themselves scatter by 0.1 to 0.3 eV. The shifts of metal–metal bonds in GaSe and InSe had the right sign and were 33% too small, but are too few for a test. No shift at a vacancy or a hydride was checked."], "members": [{"member": "cell 1, site 112, In 9 (5 O)", "r²SCAN": 0.27, "LAK": 0.29, "HSE06": 0.28}, {"member": "cell 1, site 127, In 15 (6 O)", "r²SCAN": 0.25, "LAK": 0.28, "HSE06": 0.27}, {"member": "cell 2, site 106, In 29 (6 O)", "r²SCAN": 0.06, "LAK": 0.08, "HSE06": 0.03}, {"member": "cell 2, site 159, In 38 (5 O)", "note": "Its form leaves a lasting rearrangement of the film.", "r²SCAN": 0.28, "LAK": 0.32, "HSE06": 0.27}, {"member": "cell 2, site 160, In 2 (5 O)", "r²SCAN": 0.54, "LAK": 0.55, "HSE06": 0.57}, {"member": "cell 3, site 118, In 19 (6 O)", "r²SCAN": 0.1, "LAK": 0.1, "HSE06": 0.09}, {"member": "cell 3, site 136, In 3 (4 O)", "r²SCAN": 0.38, "LAK": 0.36}, {"member": "cell 3, site 154, In 28 (6 O)", "r²SCAN": 0.41, "LAK": 0.41, "HSE06": 0.43}, {"member": "cell 4, site 114, In 10 (5 O)", "r²SCAN": 0.44, "LAK": 0.43, "HSE06": 0.46}, {"member": "cell 4, site 160, In 26 (6 O)", "r²SCAN": 0.1, "LAK": 0.11, "HSE06": 0.08}, {"member": "cell 4, site 93, In 41 (6 O)", "r²SCAN": 0.08, "LAK": 0.06, "HSE06": 0.07}, {"member": "cell 5, site 107, In 13 (6 O)", "note": "Its form leaves a lasting rearrangement of the film. Its form lies over another that a wider search found at its site. Its form relaxes to another structure in HSE06.", "r²SCAN": 0.68, "LAK": 0.72, "HSE06": 0.72}, {"member": "cell 5, site 117, In 41 (5 O)", "r²SCAN": 0.28, "LAK": 0.27, "HSE06": 0.3}, {"member": "cell 5, site 126, In 0 (6 O)", "r²SCAN": 0.26, "LAK": 0.3, "HSE06": 0.25}, {"member": "cell 5, site 99, In 16 (5 O)", "r²SCAN": 0.11, "LAK": 0.11, "HSE06": 0.13}, {"member": "cell 6, site 158, In 39 (5 O)", "r²SCAN": 0.49, "LAK": 0.49, "HSE06": 0.53}, {"member": "cell 6, site 84, In 33 (6 O)", "r²SCAN": -0.13, "LAK": -0.14, "HSE06": -0.13}, {"note": "Its form leaves a lasting rearrangement of the film.", "r²SCAN": 0.05, "LAK": 0.04, "HSE06": 0.05}, {"member": "cell 7, site 124, In 30 (6 O)", "LAK": -0.18, "HSE06": -0.19}, {"member": "cell 7, site 151, In 16 (6 O)", "note": "Its form leaves a lasting rearrangement of the film.", "r²SCAN": -0.37, "LAK": -0.4, "HSE06": -0.4}, {"member": "cell 8, site 110, In 18 (6 O)", "r²SCAN": 0.3, "LAK": 0.3, "HSE06": 0.29}, {"member": "cell 8, site 123, In 35 (5 O)", "r²SCAN": 0.47, "LAK": 0.47, "HSE06": 0.47}]}, {"quantity": "the O 1s shift of a hydroxyl's O at charge −1 (with two electrons trapped on metals), with the hole, in eV", "methods_and_checks": ["Plane-wave PAW DFT in VASP 6.6.1, with the potentials In_d, Ga_d_GW, Zn, O and H, at 450 eV, in a periodic amorphous cell of about 72 metal atoms, made self-consistent at the one k-point (¼, ¼, ¼). Each run begins with a rough one in PBEsol, which in a charged cell gives a BRMIX warning, as it starts from neutral atoms. Every run is a single point at a structure that r²SCAN relaxed in our DFT code, in a cell that a learned potential had quenched. A defect's structure is a minimum from a search about one site. It needn't be the lowest there, nor its charge the stable one. The cell has one defect for about 100 O, and a uniform background cancels any charge. Its O are matched to the perfect film's by the least movement, which also names any vacant site, and a distance from the defect is from the nearest of that site and its H. r²SCAN and LAK are meta-GGAs, and HSE06 is a screened hybrid. A shift is a core electron's binding energy, as XPS sees it, less its element's mean in the perfect cell. An initial-state shift has no hole, and is that of the depth of r²SCAN's 1s level, for the metals too. A shift with the hole comes from the cost in total energy of taking an electron from one atom's O 1s, In 3d, Ga 2p or Zn 2p shell and out of the cell, while the valence electrons relax, without spin, and the atoms and the other core electrons are held. That cost less the 1s level's depth is set against its mean over eight O, or two atoms of that metal, drawn at random from the perfect cell, and the difference is added to the initial-state shift. A defect's cell is aligned with the perfect one on the levels of the half of the atoms that lie furthest from the defect. The atoms described are any hydroxyl's O, the nearest metal to any H on metal and, where electrons are trapped, the nearby metal or pair of metals whose spheres gain most s electrons in r²SCAN. Beside an H, those must also match the metals that hold the electrons in our DFT code. If that leaves no O or no metal, the most changed one is added, which is that within 4 Å whose 1s level the defect moves most, up or down. In, Ga and Zn count as bonded to O within 2.65, 2.35 and 2.5 Å, and to H within 2.45, 2.2 and 2.25, and H to O within 1.3. An initial-state shift can have the wrong sign beside a defect: in our first 450 or so defects, r²SCAN's hole added 0.4 to 1.0 eV at a hydroxyl, and took 0.3 to 1.0 eV from a metal with trapped electrons, 0.2 ± 0.1 from a hydride's metal and 0.1 ± 0.2 from an O beside a vacancy. Beside a charged defect that was alone, with no free carriers, the shifts would be roughly 0.2 eV higher for each positive charge and lower for each negative one, which can be 100% of them, and that isn't added. The few drawn atoms leave the zero of the shifts with a hole unsure by about 0.04 eV, or 8% of a shift of 0.5 eV. In five defects' cells, a cutoff of 600 eV or four k-points moved r²SCAN's shifts by at most 0.01 eV, or 2% of their mean size. Between gases, such shifts were within about 5% of those of PySCF with all electrons, though each metal had only two or three gases. No larger cell was tried, and no second code has repeated a film. Against hydroxyls' measured O 1s shifts in eight crystalline hydroxides and oxyhydroxides, r²SCAN's were 14% (0.16 eV) off on average, mostly too small, which passes our bar of 25%. LAK's and HSE06's were 12% off. In amorphous InGaZnO₄, ZnGa₂O₄ and ZnAl₂O₄, seven separations of O 1s from a metal's line, less the same in that metal's own oxide, were 92% (0.23 eV) off in r²SCAN, which misses that bar, though the sources themselves scatter by 0.1 to 0.3 eV. The shifts of metal–metal bonds in GaSe and InSe had the right sign and were 33% too small, but are too few for a test. No shift at a vacancy or a hydride was checked."], "members": [{"member": "cell 1, site 112, O 130 (In2)", "note": "Its form is of a sort that in HSE06 is almost never as stable as charge +1, except in Ga-rich films with no In.", "r²SCAN": 0.5, "LAK": 0.58, "HSE06": 0.48}, {"member": "cell 1, site 124, O 124 (In2Zn)", "note": "Its form is shallow in r²SCAN, and may ionise in a larger cell. Its form leaves a lasting rearrangement of the film. Its form is of a sort that in HSE06 is almost never as stable as charge +1, except in Ga-rich films with no In.", "r²SCAN": 0.79, "LAK": 0.88, "HSE06": 0.73}, {"note": "Its form leaves a lasting rearrangement of the film. Its form lies over another that a wider search found at its site. Its form is of a sort that in HSE06 is almost never as stable as charge +1, except in Ga-rich films with no In.", "r²SCAN": 1.78, "LAK": 1.85, "HSE06": 1.76}, {"member": "cell 1, site 95, O 133 (GaZn)", "note": "Its form is shallow in r²SCAN, and may ionise in a larger cell. Its form leaves a lasting rearrangement of the film. Its form is of a sort that in HSE06 is almost never as stable as charge +1, except in Ga-rich films with no In.", "r²SCAN": 1.49, "LAK": 1.61, "HSE06": 1.46}, {"member": "cell 2, site 106, O 164 (In3)", "note": "Its form leaves a lasting rearrangement of the film. Its form is of a sort that in HSE06 is almost never as stable as charge +1, except in Ga-rich films with no In.", "r²SCAN": 1.17, "LAK": 1.31, "HSE06": 1.16}, {"member": "cell 2, site 159, O 141 (In2Zn)", "note": "Its form is shallow in r²SCAN, and may ionise in a larger cell. Its form is of a sort that in HSE06 is almost never as stable as charge +1, except in Ga-rich films with no In.", "r²SCAN": 1.32, "LAK": 1.42, "HSE06": 1.25}, {"member": "cell 2, site 160, O 113 (In2)", "note": "Its form is shallow in r²SCAN, and may ionise in a larger cell. Its form is of a sort that in HSE06 is almost never as stable as charge +1, except in Ga-rich films with no In.", "r²SCAN": 0.88, "LAK": 1.0, "HSE06": 0.79}, {"member": "cell 2, site 72, O 119 (In2)", "note": "Its form is of a sort that in HSE06 is almost never as stable as charge +1, except in Ga-rich films with no In.", "r²SCAN": 1.21, "LAK": 1.36, "HSE06": 1.19}, {"member": "cell 3, site 118, O 118 (InZn2)", "note": "Its form is shallow in r²SCAN, and may ionise in a larger cell. Its form is of a sort that in HSE06 is almost never as stable as charge +1, except in Ga-rich films with no In.", "r²SCAN": 1.42, "LAK": 1.57, "HSE06": 1.4}, {"member": "cell 3, site 136, O 96 (In2Zn)", "note": "Its form is shallow in r²SCAN, and may ionise in a larger cell. Its form leaves a lasting rearrangement of the film. Its form lies over another that a wider search found at its site. Its form is of a sort that in HSE06 is almost never as stable as charge +1, except in Ga-rich films with no In.", "r²SCAN": 0.73, "LAK": 0.82, "HSE06": 0.71}, {"member": "cell 3, site 154, O 120 (In2)", "note": "Its form is of a sort that in HSE06 is almost never as stable as charge +1, except in Ga-rich films with no In.", "r²SCAN": 1.49, "LAK": 1.63, "HSE06": 1.48}, {"member": "cell 3, site 71, O 151 (In2)", "note": "Its form is shallow in r²SCAN, and may ionise in a larger cell. Its form leaves a lasting rearrangement of the film. Its form is of a sort that in HSE06 is almost never as stable as charge +1, except in Ga-rich films with no In.", "r²SCAN": 1.25, "LAK": 1.36, "HSE06": 1.21}, {"member": "cell 4, site 114, O 81 (In3)", "note": "Its form leaves a lasting rearrangement of the film. Its form is of a sort that in HSE06 is almost never as stable as charge +1, except in Ga-rich films with no In.", "r²SCAN": 0.85, "LAK": 0.98, "HSE06": 0.84}, {"member": "cell 4, site 144, O 144 (InZn2)", "note": "Its form is shallow in r²SCAN, and may ionise in a larger cell. Its form lies over another that a wider search found at its site. Its form is of a sort that in HSE06 is almost never as stable as charge +1, except in Ga-rich films with no In.", "r²SCAN": 1.49, "LAK": 1.57, "HSE06": 1.51}, {"member": "cell 4, site 160, O 98 (InGa)", "note": "Its form is shallow in r²SCAN, and may ionise in a larger cell. Its form leaves a lasting rearrangement of the film. Its form lies over another that a wider search found at its site. Its form is of a sort that in HSE06 is almost never as stable as charge +1, except in Ga-rich films with no In.", "r²SCAN": 1.68, "LAK": 1.8, "HSE06": 1.71}, {"member": "cell 4, site 93, O 74 (In2Ga)", "note": "Its form is shallow in r²SCAN, and may ionise in a larger cell. Its form leaves a lasting rearrangement of the film. Its form is of a sort that in HSE06 is almost never as stable as charge +1, except in Ga-rich films with no In.", "r²SCAN": 1.46, "LAK": 1.55, "HSE06": 1.43}, {"member": "cell 5, site 107, O 111 (InZn2)", "note": "Its form is of a sort that in HSE06 is almost never as stable as charge +1, except in Ga-rich films with no In.", "r²SCAN": 0.6, "LAK": 0.66, "HSE06": 0.57}, {"member": "cell 5, site 117, O 117 (In2)", "note": "Its form is shallow in r²SCAN, and may ionise in a larger cell. Its form lies over another that a wider search found at its site. Its form is of a sort that in HSE06 is almost never as stable as charge +1, except in Ga-rich films with no In. Its form relaxes to another structure in HSE06.", "r²SCAN": 1.27, "LAK": 1.38, "HSE06": 1.25}, {"member": "cell 5, site 126, O 139 (InGa2)", "note": "Its form is shallow in r²SCAN, and may ionise in a larger cell. Its form leaves a lasting rearrangement of the film. Its form is of a sort that in HSE06 is almost never as stable as charge +1, except in Ga-rich films with no In.", "r²SCAN": 1.27, "LAK": 1.42, "HSE06": 1.26}, {"member": "cell 5, site 99, O 137 (In2Zn)", "note": "Its form leaves a lasting rearrangement of the film. Its form is of a sort that in HSE06 is almost never as stable as charge +1, except in Ga-rich films with no In.", "r²SCAN": 1.23, "LAK": 1.36, "HSE06": 1.22}, {"member": "cell 6, site 152, O 117 (In2Zn)", "note": "Its form leaves a lasting rearrangement of the film. Its form lies over another that a wider search found at its site. Its form is of a sort that in HSE06 is almost never as stable as charge +1, except in Ga-rich films with no In.", "r²SCAN": 1.71, "LAK": 1.84, "HSE06": 1.7}, {"member": "cell 6, site 158, O 134 (In2Zn)", "note": "Its form is shallow in r²SCAN, and may ionise in a larger cell. Its form lies over another that a wider search found at its site. Its form is of a sort that in HSE06 is almost never as stable as charge +1, except in Ga-rich films with no In.", "r²SCAN": 0.4, "LAK": 0.47, "HSE06": 0.31}, {"member": "cell 6, site 158, from a search of the whole cell, O 98 (Ga2)", "note": "Its form leaves a lasting rearrangement of the film. Its form is of a sort that in HSE06 is almost never as stable as charge +1, except in Ga-rich films with no In.", "r²SCAN": 1.18, "LAK": 1.29, "HSE06": 1.17}, {"member": "cell 6, site 71, O 71 (InGaZn)", "note": "Its form leaves a lasting rearrangement of the film. Its form lies over another that a wider search found at its site. Its form is of a sort that in HSE06 is almost never as stable as charge +1, except in Ga-rich films with no In.", "r²SCAN": 0.82, "LAK": 0.91, "HSE06": 0.8}, {"member": "cell 6, site 84, O 101 (In2)", "note": "Its form is shallow in r²SCAN, and may ionise in a larger cell. Its form leaves a lasting rearrangement of the film. Its form is of a sort that in HSE06 is almost never as stable as charge +1, except in Ga-rich films with no In.", "r²SCAN": 0.21, "LAK": 0.3, "HSE06": 0.16}, {"member": "cell 7, site 113, O 109 (In2)", "note": "Its form is of a sort that in HSE06 is almost never as stable as charge +1, except in Ga-rich films with no In.", "r²SCAN": 0.32, "LAK": 0.43, "HSE06": 0.3}, {"note": "Its form is shallow in r²SCAN, and may ionise in a larger cell. Its form lies over another that a wider search found at its site. Its form is of a sort that in HSE06 is almost never as stable as charge +1, except in Ga-rich films with no In.", "r²SCAN": 0.77, "LAK": 0.86, "HSE06": 0.74}, {"member": "cell 7, site 124, O 72 (In2Zn)", "note": "Its form is shallow in r²SCAN, and may ionise in a larger cell. Its form is of a sort that in HSE06 is almost never as stable as charge +1, except in Ga-rich films with no In.", "r²SCAN": 0.97, "LAK": 1.02, "HSE06": 0.91}, {"member": "cell 7, site 151, O 97 (In2Zn)", "note": "Its form is shallow in r²SCAN, and may ionise in a larger cell. Its form leaves a lasting rearrangement of the film. Its form is of a sort that in HSE06 is almost never as stable as charge +1, except in Ga-rich films with no In.", "r²SCAN": 0.99, "LAK": 1.11, "HSE06": 0.96}, {"member": "cell 8, site 108, O 108 (In2Zn)", "note": "Its form is shallow in r²SCAN, and may ionise in a larger cell. Its form is of a sort that in HSE06 is almost never as stable as charge +1, except in Ga-rich films with no In.", "r²SCAN": 0.35, "LAK": 0.45, "HSE06": 0.32}, {"member": "cell 8, site 110, O 76 (InGaZn)", "note": "Its form is shallow in r²SCAN, and may ionise in a larger cell. Its form leaves a lasting rearrangement of the film. Its form is of a sort that in HSE06 is almost never as stable as charge +1, except in Ga-rich films with no In.", "r²SCAN": 2.0, "LAK": 2.12, "HSE06": 2.02}, {"member": "cell 8, site 123, O 83 (In2)", "note": "Its form leaves a lasting rearrangement of the film. Its form is of a sort that in HSE06 is almost never as stable as charge +1, except in Ga-rich films with no In.", "r²SCAN": 0.78, "LAK": 0.92, "HSE06": 0.78}, {"member": "cell 8, site 148, O 114 (InGa)", "note": "Its form is of a sort that in HSE06 is almost never as stable as charge +1, except in Ga-rich films with no In.", "r²SCAN": 2.25, "LAK": 2.41, "HSE06": 2.26}], "agreement": {"margin": 0.05, "all methods": {"on_each_member's_sign": {"agree": 33, "disagree": 0}, "on_each_pair's_order": {"agree": 476, "disagree": 0, "too_close_to_tell": 52}}, "LAK against r²SCAN": {"on_each_member's_sign": {"agree": 33, "disagree": 0}, "on_each_pair's_order": {"agree": 483, "disagree": 0, "too_close_to_tell": 45}, "mean_difference": 0.109, "mean_absolute_difference_as_percent_of_the_mean_size": 9.9, "mean_absolute_difference_in_changes_between_members_as_percent_of_their_mean_size": 5.7}, "HSE06 against r²SCAN": {"on_each_member's_sign": {"agree": 33, "disagree": 0}, "on_each_pair's_order": {"agree": 483, "disagree": 0, "too_close_to_tell": 45}, "mean_difference": -0.0239, "mean_absolute_difference_as_percent_of_the_mean_size": 2.6, "mean_absolute_difference_in_changes_between_members_as_percent_of_their_mean_size": 5.3}}}, {"quantity": "the O 1s shift of the most changed O within 4 Å at charge −1, with the hole, in eV", "methods_and_checks": ["Plane-wave PAW DFT in VASP 6.6.1, with the potentials In_d, Ga_d_GW, Zn, O and H, at 450 eV, in a periodic amorphous cell of about 72 metal atoms, made self-consistent at the one k-point (¼, ¼, ¼). Each run begins with a rough one in PBEsol, which in a charged cell gives a BRMIX warning, as it starts from neutral atoms. Every run is a single point at a structure that r²SCAN relaxed in our DFT code, in a cell that a learned potential had quenched. A defect's structure is a minimum from a search about one site. It needn't be the lowest there, nor its charge the stable one. The cell has one defect for about 100 O, and a uniform background cancels any charge. Its O are matched to the perfect film's by the least movement, which also names any vacant site, and a distance from the defect is from the nearest of that site and its H. r²SCAN and LAK are meta-GGAs, and HSE06 is a screened hybrid. A shift is a core electron's binding energy, as XPS sees it, less its element's mean in the perfect cell. An initial-state shift has no hole, and is that of the depth of r²SCAN's 1s level, for the metals too. A shift with the hole comes from the cost in total energy of taking an electron from one atom's O 1s, In 3d, Ga 2p or Zn 2p shell and out of the cell, while the valence electrons relax, without spin, and the atoms and the other core electrons are held. That cost less the 1s level's depth is set against its mean over eight O, or two atoms of that metal, drawn at random from the perfect cell, and the difference is added to the initial-state shift. A defect's cell is aligned with the perfect one on the levels of the half of the atoms that lie furthest from the defect. The atoms described are any hydroxyl's O, the nearest metal to any H on metal and, where electrons are trapped, the nearby metal or pair of metals whose spheres gain most s electrons in r²SCAN. Beside an H, those must also match the metals that hold the electrons in our DFT code. If that leaves no O or no metal, the most changed one is added, which is that within 4 Å whose 1s level the defect moves most, up or down. In, Ga and Zn count as bonded to O within 2.65, 2.35 and 2.5 Å, and to H within 2.45, 2.2 and 2.25, and H to O within 1.3. An initial-state shift can have the wrong sign beside a defect: in our first 450 or so defects, r²SCAN's hole added 0.4 to 1.0 eV at a hydroxyl, and took 0.3 to 1.0 eV from a metal with trapped electrons, 0.2 ± 0.1 from a hydride's metal and 0.1 ± 0.2 from an O beside a vacancy. Beside a charged defect that was alone, with no free carriers, the shifts would be roughly 0.2 eV higher for each positive charge and lower for each negative one, which can be 100% of them, and that isn't added. The few drawn atoms leave the zero of the shifts with a hole unsure by about 0.04 eV, or 8% of a shift of 0.5 eV. In five defects' cells, a cutoff of 600 eV or four k-points moved r²SCAN's shifts by at most 0.01 eV, or 2% of their mean size. Between gases, such shifts were within about 5% of those of PySCF with all electrons, though each metal had only two or three gases. No larger cell was tried, and no second code has repeated a film. Against hydroxyls' measured O 1s shifts in eight crystalline hydroxides and oxyhydroxides, r²SCAN's were 14% (0.16 eV) off on average, mostly too small, which passes our bar of 25%. LAK's and HSE06's were 12% off. In amorphous InGaZnO₄, ZnGa₂O₄ and ZnAl₂O₄, seven separations of O 1s from a metal's line, less the same in that metal's own oxide, were 92% (0.23 eV) off in r²SCAN, which misses that bar, though the sources themselves scatter by 0.1 to 0.3 eV. The shifts of metal–metal bonds in GaSe and InSe had the right sign and were 33% too small, but are too few for a test. No shift at a vacancy or a hydride was checked."], "members": [{"member": "cell 1, site 112, O 130 (InGa2)", "note": "Its form leaves a lasting rearrangement of the film. Its form is of a sort that usually isn't the lowest at this charge.", "r²SCAN": -0.14, "LAK": -0.13, "HSE06": -0.15}, {"member": "cell 1, site 124, O 124 (In3Zn)", "note": "Its form leaves a lasting rearrangement of the film. Its form is of a sort that usually isn't the lowest at this charge.", "r²SCAN": -0.52, "LAK": -0.55, "HSE06": -0.54}, {"member": "cell 1, site 127, O 127 (In2Ga2)", "note": "Its form leaves a lasting rearrangement of the film. Its form is of a sort that usually isn't the lowest at this charge.", "r²SCAN": 0.71, "LAK": 0.71, "HSE06": 0.72}, {"member": "cell 1, site 95, O 98 (In2Zn)", "note": "Its form leaves a lasting rearrangement of the film. Its form is of a sort that usually isn't the lowest at this charge.", "r²SCAN": -0.81, "LAK": -0.82, "HSE06": -0.85}, {"member": "cell 2, site 106, O 165 (In2Ga)", "note": "Its form leaves a lasting rearrangement of the film. Its form is of a sort that usually isn't the lowest at this charge.", "r²SCAN": -0.16, "LAK": -0.16, "HSE06": -0.18}, {"member": "cell 2, site 159, O 87 (In3Zn)", "note": "Its form leaves a lasting rearrangement of the film. Its form is of a sort that usually isn't the lowest at this charge.", "r²SCAN": -0.57, "LAK": -0.6, "HSE06": -0.62}, {"member": "cell 2, site 160, O 121 (In4)", "note": "Its form leaves a lasting rearrangement of the film. Its form is of a sort that usually isn't the lowest at this charge.", "r²SCAN": -0.63, "LAK": -0.64, "HSE06": -0.66}, {"member": "cell 2, site 72, O 72 (In4)", "note": "Its form is of a sort that usually isn't the lowest at this charge.", "r²SCAN": -0.9, "LAK": -0.91, "HSE06": -0.92}, {"member": "cell 3, site 118, O 131 (InGaZn)", "note": "Its form is of a sort that usually isn't the lowest at this charge.", "r²SCAN": -0.19, "LAK": -0.21, "HSE06": -0.23}, {"member": "cell 3, site 136, O 124 (InGa2Zn)", "note": "Its form leaves a lasting rearrangement of the film. Its form is of a sort that usually isn't the lowest at this charge.", "r²SCAN": -0.02, "LAK": -0.04, "HSE06": -0.04}, {"member": "cell 3, site 154, O 119 (In2Zn2)", "note": "Its form leaves a lasting rearrangement of the film. Its form is of a sort that usually isn't the lowest at this charge.", "r²SCAN": -0.25, "LAK": -0.31, "HSE06": -0.29}, {"member": "cell 3, site 71, O 151 (In3)", "note": "Its form is of a sort that usually isn't the lowest at this charge.", "r²SCAN": -0.73, "LAK": -0.73, "HSE06": -0.77}, {"member": "cell 4, site 114, O 95 (In3Zn)", "note": "Its form is of a sort that usually isn't the lowest at this charge.", "r²SCAN": -0.7, "LAK": -0.72, "HSE06": -0.72}, {"member": "cell 4, site 144, O 144 (InZn3)", "note": "Its form is of a sort that usually isn't the lowest at this charge.", "r²SCAN": -0.62, "LAK": -0.69, "HSE06": -0.67}, {"member": "cell 4, site 160, O 163 (Ga2Zn)", "note": "Its form is of a sort that usually isn't the lowest at this charge.", "r²SCAN": 0.08, "LAK": 0.05, "HSE06": 0.06}, {"member": "cell 4, site 93, O 86 (InGaZn)", "note": "Its form is of a sort that usually isn't the lowest at this charge.", "r²SCAN": -0.44, "LAK": -0.5, "HSE06": -0.47}, {"member": "cell 5, site 107, O 111 (In3)", "note": "Its form leaves a lasting rearrangement of the film. Its form is of a sort that usually isn't the lowest at this charge.", "r²SCAN": -0.55, "LAK": -0.56, "HSE06": -0.55}, {"member": "cell 5, site 117, O 136 (InGaZn)", "note": "Its form is of a sort that usually isn't the lowest at this charge.", "r²SCAN": -0.31, "LAK": -0.31, "HSE06": -0.33}, {"member": "cell 5, site 126, O 70 (In2Zn)", "note": "Its form is of a sort that usually isn't the lowest at this charge.", "r²SCAN": -1.15, "LAK": -1.18, "HSE06": -1.21}, {"member": "cell 5, site 99, O 111 (In2Zn)", "note": "Its form is of a sort that usually isn't the lowest at this charge.", "r²SCAN": -0.65, "LAK": -0.65, "HSE06": -0.7}, {"member": "cell 6, site 152, O 92 (InZn2)", "note": "Its form is of a sort that usually isn't the lowest at this charge.", "r²SCAN": -1.12, "LAK": -1.16, "HSE06": -1.21}, {"member": "cell 6, site 158, O 165 (In2Ga)", "note": "Its form is of a sort that usually isn't the lowest at this charge.", "r²SCAN": -0.24, "LAK": -0.23, "HSE06": -0.25}, {"member": "cell 6, site 71, O 71 (In2GaZn)", "note": "Its form leaves a lasting rearrangement of the film. Its form is of a sort that usually isn't the lowest at this charge.", "r²SCAN": -0.44, "LAK": -0.47, "HSE06": -0.48}, {"member": "cell 6, site 84, O 142 (InGa2)", "note": "Its form is of a sort that usually isn't the lowest at this charge.", "r²SCAN": 0.25, "LAK": 0.25, "HSE06": 0.25}, {"member": "cell 7, site 113, O 155 (In4)", "note": "Its form is of a sort that usually isn't the lowest at this charge.", "r²SCAN": -0.44, "LAK": -0.45, "HSE06": -0.44}, {"note": "Its form lies over another that a wider search found at its site. Its form is of a sort that usually isn't the lowest at this charge.", "r²SCAN": -0.4, "HSE06": -0.4}, {"member": "cell 7, site 124, O 121 (In2Ga)", "note": "Its form is of a sort that usually isn't the lowest at this charge.", "r²SCAN": -0.63, "LAK": -0.63, "HSE06": -0.64}, {"member": "cell 7, site 151, O 80 (In2Zn)", "note": "Its form is of a sort that usually isn't the lowest at this charge.", "r²SCAN": -0.68, "LAK": -0.67, "HSE06": -0.72}, {"member": "cell 8, site 108, O 150 (In4)", "note": "Its form is of a sort that usually isn't the lowest at this charge.", "r²SCAN": -0.64, "LAK": -0.66, "HSE06": -0.65}, {"member": "cell 8, site 110, O 147 (In3Ga)", "note": "Its form is of a sort that usually isn't the lowest at this charge.", "r²SCAN": -0.04, "LAK": -0.03, "HSE06": -0.04}, {"member": "cell 8, site 123, O 80 (InGa2)", "note": "Its form is of a sort that usually isn't the lowest at this charge.", "r²SCAN": -0.09, "LAK": -0.09, "HSE06": -0.09}, {"member": "cell 8, site 148, O 148 (Ga2)", "note": "Its form leaves a lasting rearrangement of the film. Its form is of a sort that usually isn't the lowest at this charge. Its form relaxes to another structure in HSE06.", "r²SCAN": -1.02, "LAK": -1.02, "HSE06": -1.07}]}, {"quantity": "the O 1s shift of a hydroxyl's O at charge +1, with the hole, in eV", "methods_and_checks": ["Plane-wave PAW DFT in VASP 6.6.1, with the potentials In_d, Ga_d_GW, Zn, O and H, at 450 eV, in a periodic amorphous cell of about 72 metal atoms, made self-consistent at the one k-point (¼, ¼, ¼). Each run begins with a rough one in PBEsol, which in a charged cell gives a BRMIX warning, as it starts from neutral atoms. Every run is a single point at a structure that r²SCAN relaxed in our DFT code, in a cell that a learned potential had quenched. A defect's structure is a minimum from a search about one site. It needn't be the lowest there, nor its charge the stable one. The cell has one defect for about 100 O, and a uniform background cancels any charge. Its O are matched to the perfect film's by the least movement, which also names any vacant site, and a distance from the defect is from the nearest of that site and its H. r²SCAN and LAK are meta-GGAs, and HSE06 is a screened hybrid. A shift is a core electron's binding energy, as XPS sees it, less its element's mean in the perfect cell. An initial-state shift has no hole, and is that of the depth of r²SCAN's 1s level, for the metals too. A shift with the hole comes from the cost in total energy of taking an electron from one atom's O 1s, In 3d, Ga 2p or Zn 2p shell and out of the cell, while the valence electrons relax, without spin, and the atoms and the other core electrons are held. That cost less the 1s level's depth is set against its mean over eight O, or two atoms of that metal, drawn at random from the perfect cell, and the difference is added to the initial-state shift. A defect's cell is aligned with the perfect one on the levels of the half of the atoms that lie furthest from the defect. The atoms described are any hydroxyl's O, the nearest metal to any H on metal and, where electrons are trapped, the nearby metal or pair of metals whose spheres gain most s electrons in r²SCAN. Beside an H, those must also match the metals that hold the electrons in our DFT code. If that leaves no O or no metal, the most changed one is added, which is that within 4 Å whose 1s level the defect moves most, up or down. In, Ga and Zn count as bonded to O within 2.65, 2.35 and 2.5 Å, and to H within 2.45, 2.2 and 2.25, and H to O within 1.3. An initial-state shift can have the wrong sign beside a defect: in our first 450 or so defects, r²SCAN's hole added 0.4 to 1.0 eV at a hydroxyl, and took 0.3 to 1.0 eV from a metal with trapped electrons, 0.2 ± 0.1 from a hydride's metal and 0.1 ± 0.2 from an O beside a vacancy. Beside a charged defect that was alone, with no free carriers, the shifts would be roughly 0.2 eV higher for each positive charge and lower for each negative one, which can be 100% of them, and that isn't added. The few drawn atoms leave the zero of the shifts with a hole unsure by about 0.04 eV, or 8% of a shift of 0.5 eV. In five defects' cells, a cutoff of 600 eV or four k-points moved r²SCAN's shifts by at most 0.01 eV, or 2% of their mean size. Between gases, such shifts were within about 5% of those of PySCF with all electrons, though each metal had only two or three gases. No larger cell was tried, and no second code has repeated a film. Against hydroxyls' measured O 1s shifts in eight crystalline hydroxides and oxyhydroxides, r²SCAN's were 14% (0.16 eV) off on average, mostly too small, which passes our bar of 25%. LAK's and HSE06's were 12% off. In amorphous InGaZnO₄, ZnGa₂O₄ and ZnAl₂O₄, seven separations of O 1s from a metal's line, less the same in that metal's own oxide, were 92% (0.23 eV) off in r²SCAN, which misses that bar, though the sources themselves scatter by 0.1 to 0.3 eV. The shifts of metal–metal bonds in GaSe and InSe had the right sign and were 33% too small, but are too few for a test. No shift at a vacancy or a hydride was checked."], "members": [{"member": "cell 1, site 112, O 82 (In2)", "r²SCAN": 0.97, "LAK": 1.11, "HSE06": 0.97}, {"member": "cell 1, site 124, O 142 (In2Zn)", "r²SCAN": 1.76, "LAK": 1.89, "HSE06": 1.8}, {"member": "cell 1, site 127, O 102 (In3)", "r²SCAN": 2.0, "LAK": 2.17, "HSE06": 2.03}, {"member": "cell 1, site 95, O 133 (GaZn)", "note": "Its form lies over another that a wider search found at its site.", "r²SCAN": 1.87, "LAK": 2.03, "HSE06": 1.89}, {"member": "cell 2, site 106, O 106 (In3)", "r²SCAN": 2.04, "LAK": 2.19, "HSE06": 2.05}, {"member": "cell 2, site 159, O 141 (In2Zn)", "note": "Its form leaves a lasting rearrangement of the film.", "r²SCAN": 1.65, "LAK": 1.8, "HSE06": 1.66}, {"member": "cell 2, site 160, O 113 (In3)", "r²SCAN": 1.93, "LAK": 2.05, "HSE06": 1.97}, {"member": "cell 2, site 72, O 124 (InGa)", "note": "Its form lies over another that a wider search found at its site.", "r²SCAN": 1.97, "LAK": 2.13, "HSE06": 1.99}, {"member": "cell 3, site 118, O 114 (In3Zn)", "r²SCAN": 1.15, "LAK": 1.29, "HSE06": 1.13}, {"member": "cell 3, site 136, O 90 (In3)", "r²SCAN": 1.72, "LAK": 1.86, "HSE06": 1.75}, {"member": "cell 3, site 154, O 120 (In3)", "r²SCAN": 1.74, "LAK": 1.9, "HSE06": 1.75}, {"member": "cell 3, site 71, O 144 (InZn)", "r²SCAN": 0.62, "LAK": 0.75, "HSE06": 0.59}, {"member": "cell 4, site 114, O 121 (In2Ga)", "r²SCAN": 2.02, "LAK": 2.16, "HSE06": 2.05}, {"member": "cell 4, site 144, O 144 (InZn2)", "r²SCAN": 1.35, "LAK": 1.44, "HSE06": 1.37}, {"member": "cell 4, site 160, O 82 (In2)", "r²SCAN": 1.42, "LAK": 1.59, "HSE06": 1.44}, {"member": "cell 4, site 93, O 101 (In3)", "r²SCAN": 1.54, "LAK": 1.66, "HSE06": 1.56}, {"member": "cell 5, site 107, O 104 (In2Zn)", "note": "Its form leaves a lasting rearrangement of the film. Its form lies over another that a wider search found at its site. Its form relaxes to another structure in HSE06.", "r²SCAN": 1.86, "LAK": 2.02, "HSE06": 1.88}, {"member": "cell 5, site 117, O 70 (InZn)", "r²SCAN": 1.57, "LAK": 1.7, "HSE06": 1.58}, {"member": "cell 5, site 126, O 126 (In3)", "r²SCAN": 1.15, "LAK": 1.3, "HSE06": 1.15}, {"member": "cell 5, site 99, O 99 (In3)", "r²SCAN": 1.0, "LAK": 1.11, "HSE06": 1.02}, {"member": "cell 6, site 152, O 152 (InZn2)", "r²SCAN": 1.54, "LAK": 1.64, "HSE06": 1.53}, {"member": "cell 6, site 158, O 90 (In3)", "r²SCAN": 1.7, "LAK": 1.84, "HSE06": 1.74}, {"member": "cell 6, site 71, O 71 (InGaZn)", "r²SCAN": 1.19, "LAK": 1.29, "HSE06": 1.18}, {"member": "cell 6, site 84, O 106 (In3)", "r²SCAN": 1.24, "LAK": 1.41, "HSE06": 1.25}, {"member": "cell 7, site 113, O 87 (In2Ga)", "r²SCAN": 1.66, "LAK": 1.79, "HSE06": 1.68}, {"note": "Its form leaves a lasting rearrangement of the film.", "r²SCAN": 1.73, "LAK": 1.89, "HSE06": 1.75}, {"member": "cell 7, site 124, O 134 (InGaZn)", "r²SCAN": 1.44, "LAK": 1.56, "HSE06": 1.45}, {"member": "cell 7, site 151, O 157 (In3)", "note": "Its form leaves a lasting rearrangement of the film.", "r²SCAN": 1.34, "LAK": 1.42, "HSE06": 1.36}, {"note": "Its form leaves a lasting rearrangement of the film.", "r²SCAN": 1.32, "LAK": 1.45, "HSE06": 1.32}, {"member": "cell 8, site 110, O 89 (In2Zn)", "r²SCAN": 1.09, "LAK": 1.21, "HSE06": 1.09}, {"member": "cell 8, site 123, O 83 (In3)", "r²SCAN": 1.82, "LAK": 1.98, "HSE06": 1.85}, {"member": "cell 8, site 148, O 148 (InGa2)", "r²SCAN": 1.14, "LAK": 1.27, "HSE06": 1.11}], "agreement": {"margin": 0.05, "all methods": {"on_each_member's_sign": {"agree": 32, "disagree": 0}, "on_each_pair's_order": {"agree": 450, "disagree": 0, "too_close_to_tell": 46}}, "LAK against r²SCAN": {"on_each_member's_sign": {"agree": 32, "disagree": 0}, "on_each_pair's_order": {"agree": 452, "disagree": 0, "too_close_to_tell": 44}, "mean_difference": 0.136, "mean_absolute_difference_as_percent_of_the_mean_size": 9.0, "mean_absolute_difference_in_changes_between_members_as_percent_of_their_mean_size": 6.5}, "HSE06 against r²SCAN": {"on_each_member's_sign": {"agree": 32, "disagree": 0}, "on_each_pair's_order": {"agree": 457, "disagree": 0, "too_close_to_tell": 39}, "mean_difference": 0.0125, "mean_absolute_difference_as_percent_of_the_mean_size": 1.2, "mean_absolute_difference_in_changes_between_members_as_percent_of_their_mean_size": 4.9}}}, {"quantity": "the Zn 2p shift of the most changed metal within 4 Å at charge +1, with the hole, in eV", "methods_and_checks": ["Plane-wave PAW DFT in VASP 6.6.1, with the potentials In_d, Ga_d_GW, Zn, O and H, at 450 eV, in a periodic amorphous cell of about 72 metal atoms, made self-consistent at the one k-point (¼, ¼, ¼). Each run begins with a rough one in PBEsol, which in a charged cell gives a BRMIX warning, as it starts from neutral atoms. Every run is a single point at a structure that r²SCAN relaxed in our DFT code, in a cell that a learned potential had quenched. A defect's structure is a minimum from a search about one site. It needn't be the lowest there, nor its charge the stable one. The cell has one defect for about 100 O, and a uniform background cancels any charge. Its O are matched to the perfect film's by the least movement, which also names any vacant site, and a distance from the defect is from the nearest of that site and its H. r²SCAN and LAK are meta-GGAs, and HSE06 is a screened hybrid. A shift is a core electron's binding energy, as XPS sees it, less its element's mean in the perfect cell. An initial-state shift has no hole, and is that of the depth of r²SCAN's 1s level, for the metals too. A shift with the hole comes from the cost in total energy of taking an electron from one atom's O 1s, In 3d, Ga 2p or Zn 2p shell and out of the cell, while the valence electrons relax, without spin, and the atoms and the other core electrons are held. That cost less the 1s level's depth is set against its mean over eight O, or two atoms of that metal, drawn at random from the perfect cell, and the difference is added to the initial-state shift. A defect's cell is aligned with the perfect one on the levels of the half of the atoms that lie furthest from the defect. The atoms described are any hydroxyl's O, the nearest metal to any H on metal and, where electrons are trapped, the nearby metal or pair of metals whose spheres gain most s electrons in r²SCAN. Beside an H, those must also match the metals that hold the electrons in our DFT code. If that leaves no O or no metal, the most changed one is added, which is that within 4 Å whose 1s level the defect moves most, up or down. In, Ga and Zn count as bonded to O within 2.65, 2.35 and 2.5 Å, and to H within 2.45, 2.2 and 2.25, and H to O within 1.3. An initial-state shift can have the wrong sign beside a defect: in our first 450 or so defects, r²SCAN's hole added 0.4 to 1.0 eV at a hydroxyl, and took 0.3 to 1.0 eV from a metal with trapped electrons, 0.2 ± 0.1 from a hydride's metal and 0.1 ± 0.2 from an O beside a vacancy. Beside a charged defect that was alone, with no free carriers, the shifts would be roughly 0.2 eV higher for each positive charge and lower for each negative one, which can be 100% of them, and that isn't added. The few drawn atoms leave the zero of the shifts with a hole unsure by about 0.04 eV, or 8% of a shift of 0.5 eV. In five defects' cells, a cutoff of 600 eV or four k-points moved r²SCAN's shifts by at most 0.01 eV, or 2% of their mean size. Between gases, such shifts were within about 5% of those of PySCF with all electrons, though each metal had only two or three gases. No larger cell was tried, and no second code has repeated a film. Against hydroxyls' measured O 1s shifts in eight crystalline hydroxides and oxyhydroxides, r²SCAN's were 14% (0.16 eV) off on average, mostly too small, which passes our bar of 25%. LAK's and HSE06's were 12% off. In amorphous InGaZnO₄, ZnGa₂O₄ and ZnAl₂O₄, seven separations of O 1s from a metal's line, less the same in that metal's own oxide, were 92% (0.23 eV) off in r²SCAN, which misses that bar, though the sources themselves scatter by 0.1 to 0.3 eV. The shifts of metal–metal bonds in GaSe and InSe had the right sign and were 33% too small, but are too few for a test. No shift at a vacancy or a hydride was checked."], "members": [{"member": "cell 1, site 124, Zn 65 (4 O)", "r²SCAN": 0.38, "LAK": 0.38, "HSE06": 0.43}, {"member": "cell 1, site 95, Zn 60 (4 O)", "note": "Its form lies over another that a wider search found at its site.", "r²SCAN": 0.27, "LAK": 0.29, "HSE06": 0.3}, {"member": "cell 4, site 144, Zn 68 (4 O)", "r²SCAN": 0.37, "LAK": 0.34, "HSE06": 0.38}, {"member": "cell 6, site 152, Zn 65 (4 O)", "r²SCAN": 0.29, "LAK": 0.27, "HSE06": 0.28}, {"member": "cell 7, site 113, Zn 61 (3 O)", "r²SCAN": 0.49, "LAK": 0.45, "HSE06": 0.52}, {"member": "cell 8, site 108, Zn 56 (4 O)", "note": "Its form leaves a lasting rearrangement of the film.", "r²SCAN": 0.24, "LAK": 0.22, "HSE06": 0.22}], "agreement": {"margin": 0.05, "all methods": {"on_each_member's_sign": {"agree": 6, "disagree": 0}, "on_each_pair's_order": {"agree": 10, "disagree": 0, "too_close_to_tell": 5}}, "LAK against r²SCAN": {"on_each_member's_sign": {"agree": 6, "disagree": 0}, "on_each_pair's_order": {"agree": 10, "disagree": 0, "too_close_to_tell": 5}, "mean_difference": -0.015, "mean_absolute_difference_as_percent_of_the_mean_size": 6.4, "mean_absolute_difference_in_changes_between_members_as_percent_of_their_mean_size": 23.5}, "HSE06 against r²SCAN": {"on_each_member's_sign": {"agree": 6, "disagree": 0}, "on_each_pair's_order": {"agree": 11, "disagree": 0, "too_close_to_tell": 4}, "mean_difference": 0.015, "mean_absolute_difference_as_percent_of_the_mean_size": 7.4, "mean_absolute_difference_in_changes_between_members_as_percent_of_their_mean_size": 29.5}}}, {"quantity": "the Zn 2p shift of the nearest metal to an H on metal at charge −1, with the hole, in eV", "methods_and_checks": ["Plane-wave PAW DFT in VASP 6.6.1, with the potentials In_d, Ga_d_GW, Zn, O and H, at 450 eV, in a periodic amorphous cell of about 72 metal atoms, made self-consistent at the one k-point (¼, ¼, ¼). Each run begins with a rough one in PBEsol, which in a charged cell gives a BRMIX warning, as it starts from neutral atoms. Every run is a single point at a structure that r²SCAN relaxed in our DFT code, in a cell that a learned potential had quenched. A defect's structure is a minimum from a search about one site. It needn't be the lowest there, nor its charge the stable one. The cell has one defect for about 100 O, and a uniform background cancels any charge. Its O are matched to the perfect film's by the least movement, which also names any vacant site, and a distance from the defect is from the nearest of that site and its H. r²SCAN and LAK are meta-GGAs, and HSE06 is a screened hybrid. A shift is a core electron's binding energy, as XPS sees it, less its element's mean in the perfect cell. An initial-state shift has no hole, and is that of the depth of r²SCAN's 1s level, for the metals too. A shift with the hole comes from the cost in total energy of taking an electron from one atom's O 1s, In 3d, Ga 2p or Zn 2p shell and out of the cell, while the valence electrons relax, without spin, and the atoms and the other core electrons are held. That cost less the 1s level's depth is set against its mean over eight O, or two atoms of that metal, drawn at random from the perfect cell, and the difference is added to the initial-state shift. A defect's cell is aligned with the perfect one on the levels of the half of the atoms that lie furthest from the defect. The atoms described are any hydroxyl's O, the nearest metal to any H on metal and, where electrons are trapped, the nearby metal or pair of metals whose spheres gain most s electrons in r²SCAN. Beside an H, those must also match the metals that hold the electrons in our DFT code. If that leaves no O or no metal, the most changed one is added, which is that within 4 Å whose 1s level the defect moves most, up or down. In, Ga and Zn count as bonded to O within 2.65, 2.35 and 2.5 Å, and to H within 2.45, 2.2 and 2.25, and H to O within 1.3. An initial-state shift can have the wrong sign beside a defect: in our first 450 or so defects, r²SCAN's hole added 0.4 to 1.0 eV at a hydroxyl, and took 0.3 to 1.0 eV from a metal with trapped electrons, 0.2 ± 0.1 from a hydride's metal and 0.1 ± 0.2 from an O beside a vacancy. Beside a charged defect that was alone, with no free carriers, the shifts would be roughly 0.2 eV higher for each positive charge and lower for each negative one, which can be 100% of them, and that isn't added. The few drawn atoms leave the zero of the shifts with a hole unsure by about 0.04 eV, or 8% of a shift of 0.5 eV. In five defects' cells, a cutoff of 600 eV or four k-points moved r²SCAN's shifts by at most 0.01 eV, or 2% of their mean size. Between gases, such shifts were within about 5% of those of PySCF with all electrons, though each metal had only two or three gases. No larger cell was tried, and no second code has repeated a film. Against hydroxyls' measured O 1s shifts in eight crystalline hydroxides and oxyhydroxides, r²SCAN's were 14% (0.16 eV) off on average, mostly too small, which passes our bar of 25%. LAK's and HSE06's were 12% off. In amorphous InGaZnO₄, ZnGa₂O₄ and ZnAl₂O₄, seven separations of O 1s from a metal's line, less the same in that metal's own oxide, were 92% (0.23 eV) off in r²SCAN, which misses that bar, though the sources themselves scatter by 0.1 to 0.3 eV. The shifts of metal–metal bonds in GaSe and InSe had the right sign and were 33% too small, but are too few for a test. No shift at a vacancy or a hydride was checked."], "members": [{"member": "cell 1, site 95, Zn 62 (3 O and 1 H)", "note": "Its form leaves a lasting rearrangement of the film. Its form is of a sort that usually isn't the lowest at this charge.", "r²SCAN": 0.0, "LAK": -0.06, "HSE06": 0.01}, {"member": "cell 2, site 159, Zn 65 (3 O and 1 H)", "note": "Its form leaves a lasting rearrangement of the film. Its form is of a sort that usually isn't the lowest at this charge.", "r²SCAN": -0.18, "LAK": -0.21, "HSE06": -0.21}, {"member": "cell 2, site 72, Zn 59 (4 O and 1 H)", "note": "Its form is of a sort that usually isn't the lowest at this charge.", "r²SCAN": 0.37, "LAK": 0.41, "HSE06": 0.36}, {"member": "cell 3, site 118, Zn 69 (3 O and 1 H)", "note": "Its form is of a sort that usually isn't the lowest at this charge.", "r²SCAN": 0.2}, {"member": "cell 5, site 107, Zn 59 (3 O and 1 H)", "note": "Its form leaves a lasting rearrangement of the film. Its form is of a sort that usually isn't the lowest at this charge.", "r²SCAN": 0.01, "LAK": 0.0, "HSE06": -0.01}, {"member": "cell 5, site 117, Zn 68 (3 O and 1 H)", "note": "Its form is of a sort that usually isn't the lowest at this charge.", "r²SCAN": 0.07, "LAK": 0.0, "HSE06": 0.04}, {"member": "cell 6, site 152, Zn 66 (3 O and 1 H)", "note": "Its form is of a sort that usually isn't the lowest at this charge.", "r²SCAN": 0.13, "LAK": 0.05, "HSE06": 0.11}, {"member": "cell 6, site 71, Zn 63 (4 O and 1 H)", "note": "Its form leaves a lasting rearrangement of the film. Its form is of a sort that usually isn't the lowest at this charge.", "r²SCAN": 0.3, "LAK": 0.32, "HSE06": 0.27}, {"note": "Its form lies over another that a wider search found at its site. Its form is of a sort that usually isn't the lowest at this charge.", "r²SCAN": 0.07, "LAK": 0.03, "HSE06": 0.04}, {"member": "cell 7, site 124, Zn 56 (3 O and 1 H)", "note": "Its form is of a sort that usually isn't the lowest at this charge.", "r²SCAN": 0.06, "LAK": 0.01, "HSE06": 0.04}, {"member": "cell 8, site 110, Zn 64 (4 O and 1 H)", "note": "Its form is of a sort that usually isn't the lowest at this charge.", "r²SCAN": 0.13, "LAK": 0.11, "HSE06": 0.08}]}, {"quantity": "the Ga 2p shift of the most changed metal within 4 Å at charge +1, with the hole, in eV", "methods_and_checks": ["Plane-wave PAW DFT in VASP 6.6.1, with the potentials In_d, Ga_d_GW, Zn, O and H, at 450 eV, in a periodic amorphous cell of about 72 metal atoms, made self-consistent at the one k-point (¼, ¼, ¼). Each run begins with a rough one in PBEsol, which in a charged cell gives a BRMIX warning, as it starts from neutral atoms. Every run is a single point at a structure that r²SCAN relaxed in our DFT code, in a cell that a learned potential had quenched. A defect's structure is a minimum from a search about one site. It needn't be the lowest there, nor its charge the stable one. The cell has one defect for about 100 O, and a uniform background cancels any charge. Its O are matched to the perfect film's by the least movement, which also names any vacant site, and a distance from the defect is from the nearest of that site and its H. r²SCAN and LAK are meta-GGAs, and HSE06 is a screened hybrid. A shift is a core electron's binding energy, as XPS sees it, less its element's mean in the perfect cell. An initial-state shift has no hole, and is that of the depth of r²SCAN's 1s level, for the metals too. A shift with the hole comes from the cost in total energy of taking an electron from one atom's O 1s, In 3d, Ga 2p or Zn 2p shell and out of the cell, while the valence electrons relax, without spin, and the atoms and the other core electrons are held. That cost less the 1s level's depth is set against its mean over eight O, or two atoms of that metal, drawn at random from the perfect cell, and the difference is added to the initial-state shift. A defect's cell is aligned with the perfect one on the levels of the half of the atoms that lie furthest from the defect. The atoms described are any hydroxyl's O, the nearest metal to any H on metal and, where electrons are trapped, the nearby metal or pair of metals whose spheres gain most s electrons in r²SCAN. Beside an H, those must also match the metals that hold the electrons in our DFT code. If that leaves no O or no metal, the most changed one is added, which is that within 4 Å whose 1s level the defect moves most, up or down. In, Ga and Zn count as bonded to O within 2.65, 2.35 and 2.5 Å, and to H within 2.45, 2.2 and 2.25, and H to O within 1.3. An initial-state shift can have the wrong sign beside a defect: in our first 450 or so defects, r²SCAN's hole added 0.4 to 1.0 eV at a hydroxyl, and took 0.3 to 1.0 eV from a metal with trapped electrons, 0.2 ± 0.1 from a hydride's metal and 0.1 ± 0.2 from an O beside a vacancy. Beside a charged defect that was alone, with no free carriers, the shifts would be roughly 0.2 eV higher for each positive charge and lower for each negative one, which can be 100% of them, and that isn't added. The few drawn atoms leave the zero of the shifts with a hole unsure by about 0.04 eV, or 8% of a shift of 0.5 eV. In five defects' cells, a cutoff of 600 eV or four k-points moved r²SCAN's shifts by at most 0.01 eV, or 2% of their mean size. Between gases, such shifts were within about 5% of those of PySCF with all electrons, though each metal had only two or three gases. No larger cell was tried, and no second code has repeated a film. Against hydroxyls' measured O 1s shifts in eight crystalline hydroxides and oxyhydroxides, r²SCAN's were 14% (0.16 eV) off on average, mostly too small, which passes our bar of 25%. LAK's and HSE06's were 12% off. In amorphous InGaZnO₄, ZnGa₂O₄ and ZnAl₂O₄, seven separations of O 1s from a metal's line, less the same in that metal's own oxide, were 92% (0.23 eV) off in r²SCAN, which misses that bar, though the sources themselves scatter by 0.1 to 0.3 eV. The shifts of metal–metal bonds in GaSe and InSe had the right sign and were 33% too small, but are too few for a test. No shift at a vacancy or a hydride was checked."], "members": [{"member": "cell 2, site 72, Ga 52 (5 O)", "note": "Its form lies over another that a wider search found at its site.", "r²SCAN": 0.28, "LAK": 0.28, "HSE06": 0.29}, {"member": "cell 3, site 71, Ga 44 (4 O)", "r²SCAN": 0.27, "LAK": 0.27, "HSE06": 0.29}, {"member": "cell 6, site 71, Ga 42 (4 O)", "r²SCAN": 0.0, "LAK": 0.02, "HSE06": -0.01}, {"member": "cell 8, site 148, Ga 50 (5 O)", "r²SCAN": 0.05, "LAK": 0.09, "HSE06": 0.04}], "agreement": {"margin": 0.05, "all methods": {"on_each_member's_sign": {"agree": 2, "disagree": 0, "too_close_to_tell": 2}, "on_each_pair's_order": {"agree": 4, "disagree": 0, "too_close_to_tell": 2}}, "LAK against r²SCAN": {"on_each_member's_sign": {"agree": 2, "disagree": 0, "too_close_to_tell": 2}, "on_each_pair's_order": {"agree": 4, "disagree": 0, "too_close_to_tell": 2}, "mean_difference": 0.015, "mean_absolute_difference_as_percent_of_the_mean_size": 10.0, "mean_absolute_difference_in_changes_between_members_as_percent_of_their_mean_size": 13.2}, "HSE06 against r²SCAN": {"on_each_member's_sign": {"agree": 2, "disagree": 0, "too_close_to_tell": 2}, "on_each_pair's_order": {"agree": 4, "disagree": 0, "too_close_to_tell": 2}, "mean_difference": 0.0025, "mean_absolute_difference_as_percent_of_the_mean_size": 8.3, "mean_absolute_difference_in_changes_between_members_as_percent_of_their_mean_size": 10.4}}}, {"quantity": "the Zn 2p shift of a metal with a share of the trapped electrons at charge −1 (with two electrons trapped on metals), with the hole, in eV", "methods_and_checks": ["Plane-wave PAW DFT in VASP 6.6.1, with the potentials In_d, Ga_d_GW, Zn, O and H, at 450 eV, in a periodic amorphous cell of about 72 metal atoms, made self-consistent at the one k-point (¼, ¼, ¼). Each run begins with a rough one in PBEsol, which in a charged cell gives a BRMIX warning, as it starts from neutral atoms. Every run is a single point at a structure that r²SCAN relaxed in our DFT code, in a cell that a learned potential had quenched. A defect's structure is a minimum from a search about one site. It needn't be the lowest there, nor its charge the stable one. The cell has one defect for about 100 O, and a uniform background cancels any charge. Its O are matched to the perfect film's by the least movement, which also names any vacant site, and a distance from the defect is from the nearest of that site and its H. r²SCAN and LAK are meta-GGAs, and HSE06 is a screened hybrid. A shift is a core electron's binding energy, as XPS sees it, less its element's mean in the perfect cell. An initial-state shift has no hole, and is that of the depth of r²SCAN's 1s level, for the metals too. A shift with the hole comes from the cost in total energy of taking an electron from one atom's O 1s, In 3d, Ga 2p or Zn 2p shell and out of the cell, while the valence electrons relax, without spin, and the atoms and the other core electrons are held. That cost less the 1s level's depth is set against its mean over eight O, or two atoms of that metal, drawn at random from the perfect cell, and the difference is added to the initial-state shift. A defect's cell is aligned with the perfect one on the levels of the half of the atoms that lie furthest from the defect. The atoms described are any hydroxyl's O, the nearest metal to any H on metal and, where electrons are trapped, the nearby metal or pair of metals whose spheres gain most s electrons in r²SCAN. Beside an H, those must also match the metals that hold the electrons in our DFT code. If that leaves no O or no metal, the most changed one is added, which is that within 4 Å whose 1s level the defect moves most, up or down. In, Ga and Zn count as bonded to O within 2.65, 2.35 and 2.5 Å, and to H within 2.45, 2.2 and 2.25, and H to O within 1.3. An initial-state shift can have the wrong sign beside a defect: in our first 450 or so defects, r²SCAN's hole added 0.4 to 1.0 eV at a hydroxyl, and took 0.3 to 1.0 eV from a metal with trapped electrons, 0.2 ± 0.1 from a hydride's metal and 0.1 ± 0.2 from an O beside a vacancy. Beside a charged defect that was alone, with no free carriers, the shifts would be roughly 0.2 eV higher for each positive charge and lower for each negative one, which can be 100% of them, and that isn't added. The few drawn atoms leave the zero of the shifts with a hole unsure by about 0.04 eV, or 8% of a shift of 0.5 eV. In five defects' cells, a cutoff of 600 eV or four k-points moved r²SCAN's shifts by at most 0.01 eV, or 2% of their mean size. Between gases, such shifts were within about 5% of those of PySCF with all electrons, though each metal had only two or three gases. No larger cell was tried, and no second code has repeated a film. Against hydroxyls' measured O 1s shifts in eight crystalline hydroxides and oxyhydroxides, r²SCAN's were 14% (0.16 eV) off on average, mostly too small, which passes our bar of 25%. LAK's and HSE06's were 12% off. In amorphous InGaZnO₄, ZnGa₂O₄ and ZnAl₂O₄, seven separations of O 1s from a metal's line, less the same in that metal's own oxide, were 92% (0.23 eV) off in r²SCAN, which misses that bar, though the sources themselves scatter by 0.1 to 0.3 eV. The shifts of metal–metal bonds in GaSe and InSe had the right sign and were 33% too small, but are too few for a test. No shift at a vacancy or a hydride was checked."], "members": [{"member": "cell 3, site 118, Zn 64 (3 O)", "note": "Its form is shallow in r²SCAN, and may ionise in a larger cell. Its form is of a sort that in HSE06 is almost never as stable as charge +1, except in Ga-rich films with no In.", "r²SCAN": -0.15, "LAK": -0.21, "HSE06": -0.26}, {"member": "cell 3, site 154, Zn 64 (3 O)", "note": "Its form is of a sort that in HSE06 is almost never as stable as charge +1, except in Ga-rich films with no In.", "r²SCAN": -0.09, "LAK": -0.15, "HSE06": -0.18}, {"member": "cell 4, site 144, Zn 59 (4 O)", "note": "Its form is shallow in r²SCAN, and may ionise in a larger cell. Its form lies over another that a wider search found at its site. Its form is of a sort that in HSE06 is almost never as stable as charge +1, except in Ga-rich films with no In.", "r²SCAN": 0.09, "LAK": 0.07, "HSE06": 0.0}, {"member": "cell 5, site 117, Zn 68 (3 O)", "note": "Its form is shallow in r²SCAN, and may ionise in a larger cell. Its form lies over another that a wider search found at its site. Its form is of a sort that in HSE06 is almost never as stable as charge +1, except in Ga-rich films with no In. Its form relaxes to another structure in HSE06.", "r²SCAN": -0.34, "LAK": -0.45, "HSE06": -0.44}, {"member": "cell 5, site 126, Zn 65 (2 O)", "note": "Its form is shallow in r²SCAN, and may ionise in a larger cell. Its form leaves a lasting rearrangement of the film. Its form is of a sort that in HSE06 is almost never as stable as charge +1, except in Ga-rich films with no In.", "r²SCAN": 0.27, "LAK": 0.24, "HSE06": 0.18}, {"member": "cell 5, site 99, Zn 62 (3 O)", "note": "Its form leaves a lasting rearrangement of the film. Its form is of a sort that in HSE06 is almost never as stable as charge +1, except in Ga-rich films with no In.", "r²SCAN": 0.2, "LAK": 0.15, "HSE06": 0.15}, {"member": "cell 7, site 151, Zn 60 (3 O)", "note": "Its form is shallow in r²SCAN, and may ionise in a larger cell. Its form leaves a lasting rearrangement of the film. Its form is of a sort that in HSE06 is almost never as stable as charge +1, except in Ga-rich films with no In.", "r²SCAN": 0.01, "LAK": -0.06, "HSE06": -0.04}, {"member": "cell 8, site 108, Zn 65 (3 O)", "note": "Its form is shallow in r²SCAN, and may ionise in a larger cell. Its form is of a sort that in HSE06 is almost never as stable as charge +1, except in Ga-rich films with no In.", "r²SCAN": -0.07, "HSE06": -0.18}]}, {"quantity": "the Ga 2p shift of the nearest metal to an H on metal at charge −1, with the hole, in eV", "methods_and_checks": ["Plane-wave PAW DFT in VASP 6.6.1, with the potentials In_d, Ga_d_GW, Zn, O and H, at 450 eV, in a periodic amorphous cell of about 72 metal atoms, made self-consistent at the one k-point (¼, ¼, ¼). Each run begins with a rough one in PBEsol, which in a charged cell gives a BRMIX warning, as it starts from neutral atoms. Every run is a single point at a structure that r²SCAN relaxed in our DFT code, in a cell that a learned potential had quenched. A defect's structure is a minimum from a search about one site. It needn't be the lowest there, nor its charge the stable one. The cell has one defect for about 100 O, and a uniform background cancels any charge. Its O are matched to the perfect film's by the least movement, which also names any vacant site, and a distance from the defect is from the nearest of that site and its H. r²SCAN and LAK are meta-GGAs, and HSE06 is a screened hybrid. A shift is a core electron's binding energy, as XPS sees it, less its element's mean in the perfect cell. An initial-state shift has no hole, and is that of the depth of r²SCAN's 1s level, for the metals too. A shift with the hole comes from the cost in total energy of taking an electron from one atom's O 1s, In 3d, Ga 2p or Zn 2p shell and out of the cell, while the valence electrons relax, without spin, and the atoms and the other core electrons are held. That cost less the 1s level's depth is set against its mean over eight O, or two atoms of that metal, drawn at random from the perfect cell, and the difference is added to the initial-state shift. A defect's cell is aligned with the perfect one on the levels of the half of the atoms that lie furthest from the defect. The atoms described are any hydroxyl's O, the nearest metal to any H on metal and, where electrons are trapped, the nearby metal or pair of metals whose spheres gain most s electrons in r²SCAN. Beside an H, those must also match the metals that hold the electrons in our DFT code. If that leaves no O or no metal, the most changed one is added, which is that within 4 Å whose 1s level the defect moves most, up or down. In, Ga and Zn count as bonded to O within 2.65, 2.35 and 2.5 Å, and to H within 2.45, 2.2 and 2.25, and H to O within 1.3. An initial-state shift can have the wrong sign beside a defect: in our first 450 or so defects, r²SCAN's hole added 0.4 to 1.0 eV at a hydroxyl, and took 0.3 to 1.0 eV from a metal with trapped electrons, 0.2 ± 0.1 from a hydride's metal and 0.1 ± 0.2 from an O beside a vacancy. Beside a charged defect that was alone, with no free carriers, the shifts would be roughly 0.2 eV higher for each positive charge and lower for each negative one, which can be 100% of them, and that isn't added. The few drawn atoms leave the zero of the shifts with a hole unsure by about 0.04 eV, or 8% of a shift of 0.5 eV. In five defects' cells, a cutoff of 600 eV or four k-points moved r²SCAN's shifts by at most 0.01 eV, or 2% of their mean size. Between gases, such shifts were within about 5% of those of PySCF with all electrons, though each metal had only two or three gases. No larger cell was tried, and no second code has repeated a film. Against hydroxyls' measured O 1s shifts in eight crystalline hydroxides and oxyhydroxides, r²SCAN's were 14% (0.16 eV) off on average, mostly too small, which passes our bar of 25%. LAK's and HSE06's were 12% off. In amorphous InGaZnO₄, ZnGa₂O₄ and ZnAl₂O₄, seven separations of O 1s from a metal's line, less the same in that metal's own oxide, were 92% (0.23 eV) off in r²SCAN, which misses that bar, though the sources themselves scatter by 0.1 to 0.3 eV. The shifts of metal–metal bonds in GaSe and InSe had the right sign and were 33% too small, but are too few for a test. No shift at a vacancy or a hydride was checked."], "members": [{"member": "cell 4, site 144, Ga 47 (4 O and 1 H)", "note": "Its form is of a sort that usually isn't the lowest at this charge.", "r²SCAN": -0.35, "LAK": -0.36, "HSE06": -0.36}, {"member": "cell 4, site 93, Ga 53 (3 O and 1 H)", "note": "Its form is of a sort that usually isn't the lowest at this charge.", "r²SCAN": -0.73, "LAK": -0.77, "HSE06": -0.78}, {"member": "cell 8, site 123, Ga 44 (5 O and 1 H)", "note": "Its form is of a sort that usually isn't the lowest at this charge.", "r²SCAN": -0.22, "LAK": -0.2, "HSE06": -0.22}], "agreement": {"margin": 0.05, "all methods": {"on_each_member's_sign": {"agree": 3, "disagree": 0}, "on_each_pair's_order": {"agree": 3, "disagree": 0}}, "LAK against r²SCAN": {"on_each_member's_sign": {"agree": 3, "disagree": 0}, "on_each_pair's_order": {"agree": 3, "disagree": 0}, "mean_difference": -0.01, "mean_absolute_difference_as_percent_of_the_mean_size": 5.4, "mean_absolute_difference_in_changes_between_members_as_percent_of_their_mean_size": 11.8}, "HSE06 against r²SCAN": {"on_each_member's_sign": {"agree": 3, "disagree": 0}, "on_each_pair's_order": {"agree": 3, "disagree": 0}, "mean_difference": -0.02, "mean_absolute_difference_as_percent_of_the_mean_size": 4.6, "mean_absolute_difference_in_changes_between_members_as_percent_of_their_mean_size": 9.8}}}]}